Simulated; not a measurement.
{"material": "Cd in Mo at 500 K", "family": "solutes at the grain boundaries of liners, plugs and other chip metals", "design": {"metal": "Mo", "solute": "Cd", "kelvin": 500}, "subject": "A solute's segregation to high-angle grain boundaries of a metal", "method": "The DFT code: r²SCAN with PAW at 420 eV and Gaussian smearing of 0.2 eV, extrapolated to none, with spin where the host is Co, and a starting spin on solutes that may keep one. One solute lies in a crystal of 96 to 128 atoms, or at one of three high-angle boundaries in a periodic bicrystal of 80 to 112. The learned potential PET-OMat (or PET-MAD, for Ti, and for O and F in Co, Mo and W) picks up to four sites at each, and DFT relaxes them. The boundaries' widths, the harmonic vibrations and the thermal expansion come from such a potential. White and Coghlan's isotherm combines the sites. Each energy is corrected, from DFT's stress, for the strain that the cell would release if the grain could swell or the boundary widen. The boundary's stiffness is the potential's.", "check_against_measurements": {"summary": "No usable free energy of one solute was found measured in any of these metals, so the checks are on others. On fourteen pairs in Cu, Ni, Al, Pt and Nb, the change between two solutes was 0.28 eV off, against 0.46 for predicting no change, and on ten in Fe it was 0.55 against 0.35, mostly since P and S were 1.1 and 0.7 eV too strong, with nearly every large change in the right direction. The measured values were about 0.6 of ours, so the error grows with the strength. Four pairs in hcp metals were checked, which is too few for a verdict. Ca and Y in Mg (−0.37 and −0.25 eV) were near the −0.32 and −0.27 that we derived from single boundaries' profiles (Mouhib 2024, whose own value from the peak is about −0.16, and Robson 2016). Co and Cr in Zr were too strong by 1.2 and 0.5 eV, against tracer diffusion's −0.07 and 0 (Corvalán Moya 2007), and the cause is unchecked. In an as-grown Ru film, which needn't be at equilibrium, one impurity that segregates in our calculation wasn't enriched at the boundaries (Wang and co-workers). Nothing checks the deepest site or the added volume, and the clean boundaries' energies, which the reports print, failed a check against hot metals, by threefold in W and Mo.", "properties": {"free energy of segregation to the boundaries": {"bar": "unchecked", "least_change_taken_as_resolved": "0.7 eV"}}, "failed": {"a clean boundary's energy": "an error in a change of 0.60 in the logarithm, against a bar of 0.30 and 0.50 for predicting no change"}}, "limits": "Three ordered boundaries stand for a polycrystal's. The sites fill independently, so solutes neither attract nor repel one another, beyond their own images 5 to 10 Å away. Whether the solute would dissolve or precipitate isn't tested. A site is set aside if the boundary rebuilds around it and stays so without the solute. In the small cell one grain can slide about 1 Å towards a solute. Such sites are kept, and their number is rough. A solute with no preference comes out near −0.05 eV, since the sites that are counted can make several monolayers. The boundaries in Ti, hcp Co and Au include twins or other boundaries of low energy, since some that are more general rebuild in the potential. r²SCAN in the DFT code gives hcp Co a fault of −75 mJ/m², against a measured 27 (Korner 1983), and magnetises Pd, which is held nonmagnetic here. The causes are unchecked. A solute with spin starts from one state in each cell, and no lower one is sought. In test cells of non-magnetic metals, of which only Cu's had a grain boundary, other starts lowered none by more than 0.13 eV, except Co in Au (0.7 eV). At the twist boundaries of Ti and hcp Co, the k-mesh lacks some of the cell's symmetry along its long axis, which the DFT code may warn of. The effect wasn't measured.", "values": [{"property": "volume that one dissolved atom adds", "value": 3.025, "unit": "Å³"}, {"property": "free energy of segregation to the boundaries", "value": -1.08, "unit": "eV"}, {"property": "segregation energy at the deepest site that was calculated", "value": -1.272, "unit": "eV"}], "free_energy_of_segregation_eV_by_kelvin": {"400": -1.092, "500": -1.08, "600": -1.069, "700": -1.058, "800": -1.048, "900": -1.04}, "report": "Mo is bcc here, with a = 3.151 Å and a bulk modulus of 271 GPa.\nIn the grain, Cd (in place of one Mo, 14 neighbours at 2.80–3.12 Å and the next at 4.47) changes the volume by +3.03 Å³, or +19% of one Mo atom's. The learned potential PET-OMat relaxed that cell, and r²SCAN relaxed it further.\nThe energy to move one Cd from the grain to each site, without vibrations, so that a negative one attracts it. The learned potential PET-OMat picked and first relaxed these sites, and r²SCAN in the DFT code relaxed them further wherever its forces asked for that. A site's number names a place in that clean boundary, and is the same for every solute in this metal. Its count can take in other sites that are nearly alike.\n  Σ3(111) tilt, clean 2.05 J/m² at 0 K:\n    -1.27 eV, counted as 5.8 sites/nm² (in place of one Mo, 0.0 Å from site 3, 14 neighbours at 2.86–3.30 Å and the next at 4.45)\n    -0.63 eV, counted as 11.6 sites/nm² (in place of one Mo, 0.4 Å from site 2, 10 neighbours at 2.72–3.15 Å and the next at 3.37)\n    -0.26 eV, counted as 11.6 sites/nm² (in place of one Mo, 0.1 Å from site 1, with like sites only 2.45 Å apart, 11 neighbours at 2.55–3.01 Å and the next at 4.04)\n  Σ5(310) tilt, clean 1.83 J/m² at 0 K:\n    -0.67 eV, counted as 6.4 sites/nm² (in place of one Mo, 0.2 Å from site 1, 14 neighbours at 2.70–3.35 Å and the next at 4.08)\n    -0.50 eV, counted as 12.7 sites/nm² (in place of one Mo, 0.0 Å from site 2, with like sites only 2.54 Å apart, 13 neighbours at 2.63–3.32 Å and the next at 3.93)\n    -0.32 eV, counted as 12.7 sites/nm² (in place of one Mo, 0.1 Å from site 3, 13 neighbours at 2.74–3.19 Å and the next at 3.97)\n  Σ5(210) tilt, clean 2.24 J/m² at 0 K:\n    -1.15 eV, counted as 4.5 sites/nm² (in place of one Mo, 0.2 Å from site 2, 16 neighbours at 2.89–3.65 Å and the next at 4.50)\n    -1.14 eV, counted as 9.0 sites/nm² (in place of one Mo, 0.2 Å from site 3, 12 neighbours at 2.63–3.30 Å and the next at 3.75), with an unstable mode in the potential\n    -1.01 eV, counted as 9.0 sites/nm² (in place of one Mo, 0.2 Å from site 7, 14 neighbours at 2.78–3.38 Å and the next at 4.10)\nTo the three boundaries together, at 500 K and a quarter of a monolayer, the free energy of segregation is -1.08 eV. It would be -1.12 without the vibrations and thermal expansion, which are the learned potential's, on the structures that it relaxed.", "cells": [{"cell": "clean grain", "k_mesh": [6, 6, 6], "energy_eV": -635852.1504372944, "stress_GPa": [[0.0661, 0.0, -0.0], [0.0, 0.0661, 0.0], [-0.0, 0.0, 0.0661]], "total_site_moment_bohr_magnetons": 0.0, "start_made_by": "the ideal lattice", "start_angstrom": {"symbols": ["Mo", "Mo", "Mo", "Mo", "Mo", "Mo", "Mo", "Mo", "Mo", "Mo", "Mo", "Mo", "Mo", "Mo", "Mo", "Mo", "Mo", "Mo", "Mo", "Mo", "Mo", "Mo", "Mo", "Mo", "Mo", "Mo", "Mo", "Mo", "Mo", "Mo", "Mo", "Mo", "Mo", "Mo", "Mo", "Mo", "Mo", "Mo", "Mo", "Mo", "Mo", "Mo", "Mo", "Mo", "Mo", "Mo", "Mo", "Mo", "Mo", "Mo", "Mo", "Mo", "Mo", "Mo", "Mo", "Mo", "Mo", "Mo", "Mo", "Mo", "Mo", "Mo", "Mo", "Mo", "Mo", "Mo", "Mo", "Mo", "Mo", "Mo", "Mo", "Mo", "Mo", "Mo", "Mo", "Mo", "Mo", "Mo", "Mo", "Mo", "Mo", "Mo", "Mo", "Mo", "Mo", "Mo", "Mo", "Mo", "Mo", "Mo", "Mo", "Mo", "Mo", "Mo", "Mo", "Mo", "Mo", "Mo", "Mo", "Mo", "Mo", "Mo", "Mo", "Mo", "Mo", "Mo", "Mo", "Mo", "Mo", "Mo", "Mo", "Mo", "Mo", "Mo", "Mo", "Mo", "Mo", "Mo", "Mo", "Mo", "Mo", "Mo", "Mo", "Mo", "Mo", "Mo", "Mo", "Mo"], "cell": [[12.6044, 0.0, 0.0], [0.0, 12.6044, 0.0], [0.0, 0.0, 12.6044]], "positions": [[0.0, 0.0, 0.0], [1.57555, 1.57555, 1.57555], [0.0, 0.0, 3.1511], [1.57555, 1.57555, 4.72665], [0.0, 0.0, 6.3022], [1.57555, 1.57555, 7.87775], [0.0, 0.0, 9.4533], [1.57555, 1.57555, 11.02885], [0.0, 3.1511, 0.0], [1.57555, 4.72665, 1.57555], [0.0, 3.1511, 3.1511], [1.57555, 4.72665, 4.72665], [0.0, 3.1511, 6.3022], [1.57555, 4.72665, 7.87775], [0.0, 3.1511, 9.4533], [1.57555, 4.72665, 11.02885], [0.0, 6.3022, 0.0], [1.57555, 7.87775, 1.57555], [0.0, 6.3022, 3.1511], [1.57555, 7.87775, 4.72665], [0.0, 6.3022, 6.3022], [1.57555, 7.87775, 7.87775], [0.0, 6.3022, 9.4533], [1.57555, 7.87775, 11.02885], [0.0, 9.4533, 0.0], [1.57555, 11.02885, 1.57555], [0.0, 9.4533, 3.1511], [1.57555, 11.02885, 4.72665], [0.0, 9.4533, 6.3022], [1.57555, 11.02885, 7.87775], [0.0, 9.4533, 9.4533], [1.57555, 11.02885, 11.02885], [3.1511, 0.0, 0.0], [4.72665, 1.57555, 1.57555], [3.1511, 0.0, 3.1511], [4.72665, 1.57555, 4.72665], [3.1511, 0.0, 6.3022], [4.72665, 1.57555, 7.87775], [3.1511, 0.0, 9.4533], [4.72665, 1.57555, 11.02885], [3.1511, 3.1511, 0.0], [4.72665, 4.72665, 1.57555], [3.1511, 3.1511, 3.1511], [4.72665, 4.72665, 4.72665], [3.1511, 3.1511, 6.3022], [4.72665, 4.72665, 7.87775], [3.1511, 3.1511, 9.4533], [4.72665, 4.72665, 11.02885], [3.1511, 6.3022, 0.0], [4.72665, 7.87775, 1.57555], [3.1511, 6.3022, 3.1511], [4.72665, 7.87775, 4.72665], [3.1511, 6.3022, 6.3022], [4.72665, 7.87775, 7.87775], [3.1511, 6.3022, 9.4533], [4.72665, 7.87775, 11.02885], [3.1511, 9.4533, 0.0], [4.72665, 11.02885, 1.57555], [3.1511, 9.4533, 3.1511], [4.72665, 11.02885, 4.72665], [3.1511, 9.4533, 6.3022], [4.72665, 11.02885, 7.87775], [3.1511, 9.4533, 9.4533], [4.72665, 11.02885, 11.02885], [6.3022, 0.0, 0.0], [7.87775, 1.57555, 1.57555], [6.3022, 0.0, 3.1511], [7.87775, 1.57555, 4.72665], [6.3022, 0.0, 6.3022], [7.87775, 1.57555, 7.87775], [6.3022, 0.0, 9.4533], [7.87775, 1.57555, 11.02885], [6.3022, 3.1511, 0.0], [7.87775, 4.72665, 1.57555], [6.3022, 3.1511, 3.1511], [7.87775, 4.72665, 4.72665], [6.3022, 3.1511, 6.3022], [7.87775, 4.72665, 7.87775], [6.3022, 3.1511, 9.4533], [7.87775, 4.72665, 11.02885], [6.3022, 6.3022, 0.0], [7.87775, 7.87775, 1.57555], [6.3022, 6.3022, 3.1511], [7.87775, 7.87775, 4.72665], [6.3022, 6.3022, 6.3022], [7.87775, 7.87775, 7.87775], [6.3022, 6.3022, 9.4533], [7.87775, 7.87775, 11.02885], [6.3022, 9.4533, 0.0], [7.87775, 11.02885, 1.57555], [6.3022, 9.4533, 3.1511], [7.87775, 11.02885, 4.72665], [6.3022, 9.4533, 6.3022], [7.87775, 11.02885, 7.87775], [6.3022, 9.4533, 9.4533], [7.87775, 11.02885, 11.02885], [9.4533, 0.0, 0.0], [11.02885, 1.57555, 1.57555], [9.4533, 0.0, 3.1511], [11.02885, 1.57555, 4.72665], [9.4533, 0.0, 6.3022], [11.02885, 1.57555, 7.87775], [9.4533, 0.0, 9.4533], [11.02885, 1.57555, 11.02885], [9.4533, 3.1511, 0.0], [11.02885, 4.72665, 1.57555], [9.4533, 3.1511, 3.1511], [11.02885, 4.72665, 4.72665], [9.4533, 3.1511, 6.3022], [11.02885, 4.72665, 7.87775], [9.4533, 3.1511, 9.4533], [11.02885, 4.72665, 11.02885], [9.4533, 6.3022, 0.0], [11.02885, 7.87775, 1.57555], [9.4533, 6.3022, 3.1511], [11.02885, 7.87775, 4.72665], [9.4533, 6.3022, 6.3022], [11.02885, 7.87775, 7.87775], [9.4533, 6.3022, 9.4533], [11.02885, 7.87775, 11.02885], [9.4533, 9.4533, 0.0], [11.02885, 11.02885, 1.57555], [9.4533, 9.4533, 3.1511], [11.02885, 11.02885, 4.72665], [9.4533, 9.4533, 6.3022], [11.02885, 11.02885, 7.87775], [9.4533, 9.4533, 9.4533], [11.02885, 11.02885, 11.02885]]}, "relaxed_by_dft_angstrom": {"symbols": ["Mo", "Mo", "Mo", "Mo", "Mo", "Mo", "Mo", "Mo", "Mo", "Mo", "Mo", "Mo", "Mo", "Mo", "Mo", "Mo", "Mo", "Mo", "Mo", "Mo", "Mo", "Mo", "Mo", "Mo", "Mo", "Mo", "Mo", "Mo", "Mo", "Mo", "Mo", "Mo", "Mo", "Mo", "Mo", "Mo", "Mo", "Mo", "Mo", "Mo", "Mo", "Mo", "Mo", "Mo", "Mo", "Mo", "Mo", "Mo", "Mo", "Mo", "Mo", "Mo", "Mo", "Mo", "Mo", "Mo", "Mo", "Mo", "Mo", "Mo", "Mo", "Mo", "Mo", "Mo", "Mo", "Mo", "Mo", "Mo", "Mo", "Mo", "Mo", "Mo", "Mo", "Mo", "Mo", "Mo", "Mo", "Mo", "Mo", "Mo", "Mo", "Mo", "Mo", "Mo", "Mo", "Mo", "Mo", "Mo", "Mo", "Mo", "Mo", "Mo", "Mo", "Mo", "Mo", "Mo", "Mo", "Mo", "Mo", "Mo", "Mo", "Mo", "Mo", "Mo", "Mo", "Mo", "Mo", "Mo", "Mo", "Mo", "Mo", "Mo", "Mo", "Mo", "Mo", "Mo", "Mo", "Mo", "Mo", "Mo", "Mo", "Mo", "Mo", "Mo", "Mo", "Mo", "Mo", "Mo"], "cell": [[12.6044, 0.0, 0.0], [0.0, 12.6044, 0.0], [0.0, 0.0, 12.6044]], "positions": [[0.0, 0.0, 0.0], [1.57555, 1.57555, 1.57555], [0.0, 0.0, 3.1511], [1.57555, 1.57555, 4.72665], [0.0, 0.0, 6.3022], [1.57555, 1.57555, 7.87775], [0.0, 0.0, 9.4533], [1.57555, 1.57555, 11.02885], [0.0, 3.1511, 0.0], [1.57555, 4.72665, 1.57555], [0.0, 3.1511, 3.1511], [1.57555, 4.72665, 4.72665], [0.0, 3.1511, 6.3022], [1.57555, 4.72665, 7.87775], [0.0, 3.1511, 9.4533], [1.57555, 4.72665, 11.02885], [0.0, 6.3022, 0.0], [1.57555, 7.87775, 1.57555], [0.0, 6.3022, 3.1511], [1.57555, 7.87775, 4.72665], [0.0, 6.3022, 6.3022], [1.57555, 7.87775, 7.87775], [0.0, 6.3022, 9.4533], [1.57555, 7.87775, 11.02885], [0.0, 9.4533, 0.0], [1.57555, 11.02885, 1.57555], [0.0, 9.4533, 3.1511], [1.57555, 11.02885, 4.72665], [0.0, 9.4533, 6.3022], [1.57555, 11.02885, 7.87775], [0.0, 9.4533, 9.4533], [1.57555, 11.02885, 11.02885], [3.1511, 0.0, 0.0], [4.72665, 1.57555, 1.57555], [3.1511, 0.0, 3.1511], [4.72665, 1.57555, 4.72665], [3.1511, 0.0, 6.3022], [4.72665, 1.57555, 7.87775], [3.1511, 0.0, 9.4533], [4.72665, 1.57555, 11.02885], [3.1511, 3.1511, 0.0], [4.72665, 4.72665, 1.57555], [3.1511, 3.1511, 3.1511], [4.72665, 4.72665, 4.72665], [3.1511, 3.1511, 6.3022], [4.72665, 4.72665, 7.87775], [3.1511, 3.1511, 9.4533], [4.72665, 4.72665, 11.02885], [3.1511, 6.3022, 0.0], [4.72665, 7.87775, 1.57555], [3.1511, 6.3022, 3.1511], [4.72665, 7.87775, 4.72665], [3.1511, 6.3022, 6.3022], [4.72665, 7.87775, 7.87775], [3.1511, 6.3022, 9.4533], [4.72665, 7.87775, 11.02885], [3.1511, 9.4533, 0.0], [4.72665, 11.02885, 1.57555], [3.1511, 9.4533, 3.1511], [4.72665, 11.02885, 4.72665], [3.1511, 9.4533, 6.3022], [4.72665, 11.02885, 7.87775], [3.1511, 9.4533, 9.4533], [4.72665, 11.02885, 11.02885], [6.3022, 0.0, 0.0], [7.87775, 1.57555, 1.57555], [6.3022, 0.0, 3.1511], [7.87775, 1.57555, 4.72665], [6.3022, 0.0, 6.3022], [7.87775, 1.57555, 7.87775], [6.3022, 0.0, 9.4533], [7.87775, 1.57555, 11.02885], [6.3022, 3.1511, 0.0], [7.87775, 4.72665, 1.57555], [6.3022, 3.1511, 3.1511], [7.87775, 4.72665, 4.72665], [6.3022, 3.1511, 6.3022], [7.87775, 4.72665, 7.87775], [6.3022, 3.1511, 9.4533], [7.87775, 4.72665, 11.02885], [6.3022, 6.3022, 0.0], [7.87775, 7.87775, 1.57555], [6.3022, 6.3022, 3.1511], [7.87775, 7.87775, 4.72665], [6.3022, 6.3022, 6.3022], [7.87775, 7.87775, 7.87775], [6.3022, 6.3022, 9.4533], [7.87775, 7.87775, 11.02885], [6.3022, 9.4533, 0.0], [7.87775, 11.02885, 1.57555], [6.3022, 9.4533, 3.1511], [7.87775, 11.02885, 4.72665], [6.3022, 9.4533, 6.3022], [7.87775, 11.02885, 7.87775], [6.3022, 9.4533, 9.4533], [7.87775, 11.02885, 11.02885], [9.4533, 0.0, 0.0], [11.02885, 1.57555, 1.57555], [9.4533, 0.0, 3.1511], [11.02885, 1.57555, 4.72665], [9.4533, 0.0, 6.3022], [11.02885, 1.57555, 7.87775], [9.4533, 0.0, 9.4533], [11.02885, 1.57555, 11.02885], [9.4533, 3.1511, 0.0], [11.02885, 4.72665, 1.57555], [9.4533, 3.1511, 3.1511], [11.02885, 4.72665, 4.72665], [9.4533, 3.1511, 6.3022], [11.02885, 4.72665, 7.87775], [9.4533, 3.1511, 9.4533], [11.02885, 4.72665, 11.02885], [9.4533, 6.3022, 0.0], [11.02885, 7.87775, 1.57555], [9.4533, 6.3022, 3.1511], [11.02885, 7.87775, 4.72665], [9.4533, 6.3022, 6.3022], [11.02885, 7.87775, 7.87775], [9.4533, 6.3022, 9.4533], [11.02885, 7.87775, 11.02885], [9.4533, 9.4533, 0.0], [11.02885, 11.02885, 1.57555], [9.4533, 9.4533, 3.1511], [11.02885, 11.02885, 4.72665], [9.4533, 9.4533, 6.3022], [11.02885, 11.02885, 7.87775], [9.4533, 9.4533, 9.4533], [11.02885, 11.02885, 11.02885]]}}, {"cell": "grain with one Cd", "site": "in place of one Mo, 14 neighbours at 2.80–3.12 Å and the next at 4.47", "energy_from_the_grain_eV": 0.0, "k_mesh": [6, 6, 6], "energy_eV": -639151.1066821199, "stress_GPa": [[-0.343, -0.0, -0.0], [-0.0, -0.343, -0.0], [-0.0, -0.0, -0.343]], "total_site_moment_bohr_magnetons": 0.0, "start_made_by": "relaxation in the learned potential PET-OMat", "start_angstrom": {"symbols": ["Cd", "Mo", "Mo", "Mo", "Mo", "Mo", "Mo", "Mo", "Mo", "Mo", "Mo", "Mo", "Mo", "Mo", "Mo", "Mo", "Mo", "Mo", "Mo", "Mo", "Mo", "Mo", "Mo", "Mo", "Mo", "Mo", "Mo", "Mo", "Mo", "Mo", "Mo", "Mo", "Mo", "Mo", "Mo", "Mo", "Mo", "Mo", "Mo", "Mo", "Mo", "Mo", "Mo", "Mo", "Mo", "Mo", "Mo", "Mo", "Mo", "Mo", "Mo", "Mo", "Mo", "Mo", "Mo", "Mo", "Mo", "Mo", "Mo", "Mo", "Mo", "Mo", "Mo", "Mo", "Mo", "Mo", "Mo", "Mo", "Mo", "Mo", "Mo", "Mo", "Mo", "Mo", "Mo", "Mo", "Mo", "Mo", "Mo", "Mo", "Mo", "Mo", "Mo", "Mo", "Mo", "Mo", "Mo", "Mo", "Mo", "Mo", "Mo", "Mo", "Mo", "Mo", "Mo", "Mo", "Mo", "Mo", "Mo", "Mo", "Mo", "Mo", "Mo", "Mo", "Mo", "Mo", "Mo", "Mo", "Mo", "Mo", "Mo", "Mo", "Mo", "Mo", "Mo", "Mo", "Mo", "Mo", "Mo", "Mo", "Mo", "Mo", "Mo", "Mo", "Mo", "Mo", "Mo", "Mo"], "cell": [[12.6044, 0.0, 0.0], [0.0, 12.6044, 0.0], [0.0, 0.0, 12.6044]], "positions": [[0.000457, 0.001355, 0.004553], [1.618196, 1.619094, 1.622291], [0.000457, 0.001355, 3.139767], [1.57578, 1.576678, 4.738512], [0.000457, 0.001355, 6.306753], [1.57578, 1.576678, 7.874993], [0.000457, 0.001355, 9.473739], [1.618196, 1.619094, 10.991214], [0.000457, 3.136569, 0.004553], [1.57578, 4.735315, 1.579876], [0.000457, 3.15746, 3.160658], [1.575558, 4.728131, 4.731329], [0.000457, 3.150747, 6.306753], [1.575558, 4.728131, 7.882177], [0.000457, 3.15746, 9.452848], [1.57578, 4.735315, 11.03363], [0.000457, 6.303555, 0.004553], [1.57578, 7.871796, 1.579876], [0.000457, 6.303555, 3.153944], [1.575558, 7.878979, 4.731329], [0.000457, 6.303555, 6.306753], [1.575558, 7.878979, 7.882177], [0.000457, 6.303555, 9.459561], [1.57578, 7.871796, 11.03363], [0.000457, 9.470542, 0.004553], [1.618196, 10.988017, 1.622291], [0.000457, 9.44965, 3.160658], [1.57578, 11.030433, 4.738512], [0.000457, 9.456364, 6.306753], [1.57578, 11.030433, 7.874993], [0.000457, 9.44965, 9.452848], [1.618196, 10.988017, 10.991214], [3.135671, 0.001355, 0.004553], [4.734417, 1.576678, 1.579876], [3.156562, 0.001355, 3.160658], [4.727233, 1.576456, 4.731329], [3.149849, 0.001355, 6.306753], [4.727233, 1.576456, 7.882177], [3.156562, 0.001355, 9.452848], [4.734417, 1.576678, 11.03363], [3.156562, 3.15746, 0.004553], [4.727233, 4.728131, 1.579653], [3.156752, 3.157651, 3.160848], [4.728666, 4.729565, 4.732762], [3.151122, 3.152021, 6.306753], [4.728666, 4.729565, 7.880744], [3.156752, 3.157651, 9.452658], [4.727233, 4.728131, 11.033852], [3.149849, 6.303555, 0.004553], [4.727233, 7.878979, 1.579653], [3.151122, 6.303555, 3.155218], [4.728666, 7.877546, 4.732762], [3.15375, 6.303555, 6.306753], [4.728666, 7.877546, 7.880744], [3.151122, 6.303555, 9.458288], [4.727233, 7.878979, 11.033852], [3.156562, 9.44965, 0.004553], [4.734417, 11.030433, 1.579876], [3.156752, 9.44946, 3.160848], [4.727233, 11.030655, 4.731329], [3.151122, 9.45509, 6.306753], [4.727233, 11.030655, 7.882177], [3.156752, 9.44946, 9.452658], [4.734417, 11.030433, 11.03363], [6.302657, 0.001355, 0.004553], [7.870898, 1.576678, 1.579876], [6.302657, 0.001355, 3.153944], [7.878081, 1.576456, 4.731329], [6.302657, 0.001355, 6.306753], [7.878081, 1.576456, 7.882177], [6.302657, 0.001355, 9.459561], [7.870898, 1.576678, 11.03363], [6.302657, 3.150747, 0.004553], [7.878081, 4.728131, 1.579653], [6.302657, 3.152021, 3.155218], [7.876648, 4.729565, 4.732762], [6.302657, 3.154648, 6.306753], [7.876648, 4.729565, 7.880744], [6.302657, 3.152021, 9.458288], [7.878081, 4.728131, 11.033852], [6.302657, 6.303555, 0.004553], [7.878081, 7.878979, 1.579653], [6.302657, 6.303555, 3.157845], [7.876648, 7.877546, 4.732762], [6.302657, 6.303555, 6.306753], [7.876648, 7.877546, 7.880744], [6.302657, 6.303555, 9.45566], [7.878081, 7.878979, 11.033852], [6.302657, 9.456364, 0.004553], [7.870898, 11.030433, 1.579876], [6.302657, 9.45509, 3.155218], [7.878081, 11.030655, 4.731329], [6.302657, 9.452463, 6.306753], [7.878081, 11.030655, 7.882177], [6.302657, 9.45509, 9.458288], [7.870898, 11.030433, 11.03363], [9.469644, 0.001355, 0.004553], [10.987119, 1.619094, 1.622291], [9.448752, 0.001355, 3.160658], [11.029534, 1.576678, 4.738512], [9.455466, 0.001355, 6.306753], [11.029534, 1.576678, 7.874993], [9.448752, 0.001355, 9.452848], [10.987119, 1.619094, 10.991214], [9.448752, 3.15746, 0.004553], [11.029534, 4.735315, 1.579876], [9.448562, 3.157651, 3.160848], [11.029757, 4.728131, 4.731329], [9.454192, 3.152021, 6.306753], [11.029757, 4.728131, 7.882177], [9.448562, 3.157651, 9.452658], [11.029534, 4.735315, 11.03363], [9.455466, 6.303555, 0.004553], [11.029534, 7.871796, 1.579876], [9.454192, 6.303555, 3.155218], [11.029757, 7.878979, 4.731329], [9.451565, 6.303555, 6.306753], [11.029757, 7.878979, 7.882177], [9.454192, 6.303555, 9.458288], [11.029534, 7.871796, 11.03363], [9.448752, 9.44965, 0.004553], [10.987119, 10.988017, 1.622291], [9.448562, 9.44946, 3.160848], [11.029534, 11.030433, 4.738512], [9.454192, 9.45509, 6.306753], [11.029534, 11.030433, 7.874993], [9.448562, 9.44946, 9.452658], [10.987119, 10.988017, 10.991214]]}, "relaxed_by_dft_angstrom": {"symbols": ["Cd", "Mo", "Mo", "Mo", "Mo", "Mo", "Mo", "Mo", "Mo", "Mo", "Mo", "Mo", "Mo", "Mo", "Mo", "Mo", "Mo", "Mo", "Mo", "Mo", "Mo", "Mo", "Mo", "Mo", "Mo", "Mo", "Mo", "Mo", "Mo", "Mo", "Mo", "Mo", "Mo", "Mo", "Mo", "Mo", "Mo", "Mo", "Mo", "Mo", "Mo", "Mo", "Mo", "Mo", "Mo", "Mo", "Mo", "Mo", "Mo", "Mo", "Mo", "Mo", "Mo", "Mo", "Mo", "Mo", "Mo", "Mo", "Mo", "Mo", "Mo", "Mo", "Mo", "Mo", "Mo", "Mo", "Mo", "Mo", "Mo", "Mo", "Mo", "Mo", "Mo", "Mo", "Mo", "Mo", "Mo", "Mo", "Mo", "Mo", "Mo", "Mo", "Mo", "Mo", "Mo", "Mo", "Mo", "Mo", "Mo", "Mo", "Mo", "Mo", "Mo", "Mo", "Mo", "Mo", "Mo", "Mo", "Mo", "Mo", "Mo", "Mo", "Mo", "Mo", "Mo", "Mo", "Mo", "Mo", "Mo", "Mo", "Mo", "Mo", "Mo", "Mo", "Mo", "Mo", "Mo", "Mo", "Mo", "Mo", "Mo", "Mo", "Mo", "Mo", "Mo", "Mo", "Mo", "Mo"], "cell": [[12.6044, 0.0, 0.0], [0.0, 12.6044, 0.0], [0.0, 0.0, 12.6044]], "positions": [[0.000457, 0.001355, 0.004553], [1.618355, 1.619254, 1.622451], [0.000457, 0.001355, 3.128911], [1.575009, 1.575907, 4.739008], [0.000457, 0.001355, 6.306753], [1.575009, 1.575907, 7.874498], [0.000457, 0.001355, 9.484595], [1.618355, 1.619254, 10.991055], [0.000457, 3.125713, 0.004553], [1.575009, 4.73581, 1.579105], [0.000457, 3.161626, 3.164824], [1.575812, 4.72679, 4.729987], [0.000457, 3.151739, 6.306753], [1.575812, 4.72679, 7.883518], [0.000457, 3.161626, 9.448682], [1.575009, 4.73581, 11.034401], [0.000457, 6.303555, 0.004553], [1.575009, 7.8713, 1.579105], [0.000457, 6.303555, 3.154937], [1.575812, 7.880321, 4.729987], [0.000457, 6.303555, 6.306753], [1.575812, 7.880321, 7.883518], [0.000457, 6.303555, 9.458569], [1.575009, 7.8713, 11.034401], [0.000457, 9.481397, 0.004553], [1.618355, 10.987857, 1.622451], [0.000457, 9.445484, 3.164824], [1.575009, 11.031203, 4.739008], [0.000457, 9.455371, 6.306753], [1.575009, 11.031203, 7.874498], [0.000457, 9.445484, 9.448682], [1.618355, 10.987857, 10.991055], [3.124815, 0.001355, 0.004553], [4.734912, 1.575907, 1.579105], [3.160728, 0.001355, 3.164824], [4.725892, 1.57671, 4.729987], [3.150841, 0.001355, 6.306753], [4.725892, 1.57671, 7.883518], [3.160728, 0.001355, 9.448682], [4.734912, 1.575907, 11.034401], [3.160728, 3.161626, 0.004553], [4.725892, 4.72679, 1.579908], [3.154971, 3.155869, 3.159066], [4.728789, 4.729687, 4.732885], [3.151052, 3.15195, 6.306753], [4.728789, 4.729687, 7.880621], [3.154971, 3.155869, 9.454439], [4.725892, 4.72679, 11.033598], [3.150841, 6.303555, 0.004553], [4.725892, 7.880321, 1.579908], [3.151052, 6.303555, 3.155148], [4.728789, 7.877423, 4.732885], [3.158258, 6.303555, 6.306753], [4.728789, 7.877423, 7.880621], [3.151052, 6.303555, 9.458358], [4.725892, 7.880321, 11.033598], [3.160728, 9.445484, 0.004553], [4.734912, 11.031203, 1.579105], [3.154971, 9.451242, 3.159066], [4.725892, 11.030401, 4.729987], [3.151052, 9.455161, 6.306753], [4.725892, 11.030401, 7.883518], [3.154971, 9.451242, 9.454439], [4.734912, 11.031203, 11.034401], [6.302657, 0.001355, 0.004553], [7.870402, 1.575907, 1.579105], [6.302657, 0.001355, 3.154937], [7.879423, 1.57671, 4.729987], [6.302657, 0.001355, 6.306753], [7.879423, 1.57671, 7.883518], [6.302657, 0.001355, 9.458569], [7.870402, 1.575907, 11.034401], [6.302657, 3.151739, 0.004553], [7.879423, 4.72679, 1.579908], [6.302657, 3.15195, 3.155148], [7.876525, 4.729687, 4.732885], [6.302657, 3.159156, 6.306753], [7.876525, 4.729687, 7.880621], [6.302657, 3.15195, 9.458358], [7.879423, 4.72679, 11.033598], [6.302657, 6.303555, 0.004553], [7.879423, 7.880321, 1.579908], [6.302657, 6.303555, 3.162354], [7.876525, 7.877423, 4.732885], [6.302657, 6.303555, 6.306753], [7.876525, 7.877423, 7.880621], [6.302657, 6.303555, 9.451152], [7.879423, 7.880321, 11.033598], [6.302657, 9.455371, 0.004553], [7.870402, 11.031203, 1.579105], [6.302657, 9.455161, 3.155148], [7.879423, 11.030401, 4.729987], [6.302657, 9.447954, 6.306753], [7.879423, 11.030401, 7.883518], [6.302657, 9.455161, 9.458358], [7.870402, 11.031203, 11.034401], [9.480499, 0.001355, 0.004553], [10.986959, 1.619254, 1.622451], [9.444586, 0.001355, 3.164824], [11.030305, 1.575907, 4.739008], [9.454473, 0.001355, 6.306753], [11.030305, 1.575907, 7.874498], [9.444586, 0.001355, 9.448682], [10.986959, 1.619254, 10.991055], [9.444586, 3.161626, 0.004553], [11.030305, 4.73581, 1.579105], [9.450344, 3.155869, 3.159066], [11.029502, 4.72679, 4.729987], [9.454262, 3.15195, 6.306753], [11.029502, 4.72679, 7.883518], [9.450344, 3.155869, 9.454439], [11.030305, 4.73581, 11.034401], [9.454473, 6.303555, 0.004553], [11.030305, 7.8713, 1.579105], [9.454262, 6.303555, 3.155148], [11.029502, 7.880321, 4.729987], [9.447056, 6.303555, 6.306753], [11.029502, 7.880321, 7.883518], [9.454262, 6.303555, 9.458358], [11.030305, 7.8713, 11.034401], [9.444586, 9.445484, 0.004553], [10.986959, 10.987857, 1.622451], [9.450344, 9.451242, 3.159066], [11.030305, 11.031203, 4.739008], [9.454262, 9.455161, 6.306753], [11.030305, 11.031203, 7.874498], [9.450344, 9.451242, 9.454439], [10.986959, 10.987857, 10.991055]]}}, {"cell": "clean Σ3(111) tilt boundary", "k_mesh": [5, 5, 2], "energy_eV": -476871.49597638065, "stress_GPa": [[2.1327, -0.0106, -0.0031], [-0.0106, 2.119, -0.0477], [-0.0031, -0.0477, 0.9486]], "total_site_moment_bohr_magnetons": 0.0, "start_made_by": "relaxation in the learned potential PET-OMat", "start_angstrom": {"symbols": ["Mo", "Mo", "Mo", "Mo", "Mo", "Mo", "Mo", "Mo", "Mo", "Mo", "Mo", "Mo", "Mo", "Mo", "Mo", "Mo", "Mo", "Mo", "Mo", "Mo", "Mo", "Mo", "Mo", "Mo", "Mo", "Mo", "Mo", "Mo", "Mo", "Mo", "Mo", "Mo", "Mo", "Mo", "Mo", "Mo", "Mo", "Mo", "Mo", "Mo", "Mo", "Mo", "Mo", "Mo", "Mo", "Mo", "Mo", "Mo", "Mo", "Mo", "Mo", "Mo", "Mo", "Mo", "Mo", "Mo", "Mo", "Mo", "Mo", "Mo", "Mo", "Mo", "Mo", "Mo", "Mo", "Mo", "Mo", "Mo", "Mo", "Mo", "Mo", "Mo", "Mo", "Mo", "Mo", "Mo", "Mo", "Mo", "Mo", "Mo", "Mo", "Mo", "Mo", "Mo", "Mo", "Mo", "Mo", "Mo", "Mo", "Mo", "Mo", "Mo", "Mo", "Mo", "Mo", "Mo"], "cell": [[8.912657, 0.0, 0.0], [4.456328, 7.718587, 0.0], [-1.931076, 0.771859, 22.430559]], "positions": [[-0.902626, 1.562331, 17.290466], [1.399694, 2.72393, 18.512611], [3.628939, 4.012371, 19.229863], [-0.82497, 1.433999, 20.139424], [1.400977, 2.724007, 21.103054], [3.631038, 4.007791, 21.969558], [1.105023, 0.664023, 0.485486], [3.335085, 1.947806, 1.35199], [5.561031, 3.237814, 2.315621], [1.107122, 0.659443, 3.225182], [3.336367, 1.947883, 3.942433], [5.638687, 3.109482, 5.164578], [1.254547, 2.976905, 16.066221], [5.712955, 8.122096, 15.34456], [3.481143, 1.694458, 14.435229], [1.254851, 2.977047, 13.47698], [5.709964, 8.125701, 12.613772], [3.482292, 1.692371, 11.679407], [1.25377, 2.979443, 10.775637], [1.254262, 0.405406, 9.841272], [3.48121, 1.694767, 8.978065], [1.254918, 2.977355, 8.019815], [1.25127, 0.409011, 7.110484], [3.481514, 1.694908, 6.388823], [1.325538, 5.421625, 17.290466], [3.627858, 6.583223, 18.512611], [5.857103, 7.871664, 19.229863], [1.403195, 5.293293, 20.139424], [3.629141, 6.5833, 21.103054], [5.859202, 7.867084, 21.969558], [3.333187, 4.523316, 0.485486], [5.563249, 5.8071, 1.35199], [7.789195, 7.097108, 2.315621], [3.335286, 4.518736, 3.225182], [5.564531, 5.807177, 3.942433], [7.866851, 6.968776, 5.164578], [3.482712, 6.836199, 16.066221], [3.484791, 4.262803, 15.34456], [5.709307, 5.553752, 14.435229], [3.483015, 6.83634, 13.47698], [3.4818, 4.266408, 12.613772], [5.710456, 5.551664, 11.679407], [3.481934, 6.838736, 10.775637], [3.482426, 4.264699, 9.841272], [5.709375, 5.55406, 8.978065], [3.483082, 6.836649, 8.019815], [3.479435, 4.268304, 7.110484], [5.709678, 5.554202, 6.388823], [3.553702, 1.562331, 17.290466], [5.856023, 2.72393, 18.512611], [8.085267, 4.012371, 19.229863], [3.631359, 1.433999, 20.139424], [5.857305, 2.724007, 21.103054], [8.087367, 4.007791, 21.969558], [5.561351, 0.664023, 0.485486], [7.791413, 1.947806, 1.35199], [10.017359, 3.237814, 2.315621], [5.56345, 0.659443, 3.225182], [7.792695, 1.947883, 3.942433], [10.095016, 3.109482, 5.164578], [5.710876, 2.976905, 16.066221], [10.169283, 8.122096, 15.34456], [7.937472, 1.694458, 14.435229], [5.711179, 2.977047, 13.47698], [10.166292, 8.125701, 12.613772], [7.93862, 1.692371, 11.679407], [5.710098, 2.979443, 10.775637], [5.71059, 0.405406, 9.841272], [7.937539, 1.694767, 8.978065], [5.711246, 2.977355, 8.019815], [5.707599, 0.409011, 7.110484], [7.937842, 1.694908, 6.388823], [5.781867, 5.421625, 17.290466], [8.084187, 6.583223, 18.512611], [10.313432, 7.871664, 19.229863], [5.859523, 5.293293, 20.139424], [8.085469, 6.5833, 21.103054], [10.315531, 7.867084, 21.969558], [7.789516, 4.523316, 0.485486], [10.019577, 5.8071, 1.35199], [12.245523, 7.097108, 2.315621], [7.791615, 4.518736, 3.225182], [10.020859, 5.807177, 3.942433], [12.32318, 6.968776, 5.164578], [7.93904, 6.836199, 16.066221], [7.941119, 4.262803, 15.34456], [10.165636, 5.553752, 14.435229], [7.939343, 6.83634, 13.47698], [7.938128, 4.266408, 12.613772], [10.166784, 5.551664, 11.679407], [7.938262, 6.838736, 10.775637], [7.938754, 4.264699, 9.841272], [10.165703, 5.55406, 8.978065], [7.93941, 6.836649, 8.019815], [7.935763, 4.268304, 7.110484], [10.166006, 5.554202, 6.388823]]}, "relaxed_by_dft_angstrom": {"symbols": ["Mo", "Mo", "Mo", "Mo", "Mo", "Mo", "Mo", "Mo", "Mo", "Mo", "Mo", "Mo", "Mo", "Mo", "Mo", "Mo", "Mo", "Mo", "Mo", "Mo", "Mo", "Mo", "Mo", "Mo", "Mo", "Mo", "Mo", "Mo", "Mo", "Mo", "Mo", "Mo", "Mo", "Mo", "Mo", "Mo", "Mo", "Mo", "Mo", "Mo", "Mo", "Mo", "Mo", "Mo", "Mo", "Mo", "Mo", "Mo", "Mo", "Mo", "Mo", "Mo", "Mo", "Mo", "Mo", "Mo", "Mo", "Mo", "Mo", "Mo", "Mo", "Mo", "Mo", "Mo", "Mo", "Mo", "Mo", "Mo", "Mo", "Mo", "Mo", "Mo", "Mo", "Mo", "Mo", "Mo", "Mo", "Mo", "Mo", "Mo", "Mo", "Mo", "Mo", "Mo", "Mo", "Mo", "Mo", "Mo", "Mo", "Mo", "Mo", "Mo", "Mo", "Mo", "Mo", "Mo"], "cell": [[8.912657, 0.0, 0.0], [4.456328, 7.718587, 0.0], [-1.931076, 0.771859, 22.430559]], "positions": [[-0.900266, 1.562659, 17.299248], [1.403379, 2.722577, 18.505559], [3.626514, 4.017454, 19.21225], [-0.82319, 1.432791, 20.157596], [1.39836, 2.728034, 21.085466], [3.630454, 4.008203, 21.99138], [1.105607, 0.66361, 0.463664], [3.337702, 1.943779, 1.369579], [5.559251, 3.239023, 2.297448], [1.109548, 0.654359, 3.242795], [3.332682, 1.949237, 3.949485], [5.636327, 3.109155, 5.155797], [1.253321, 2.978602, 16.075356], [5.714002, 8.118224, 15.353528], [3.479322, 1.69687, 14.428457], [1.25583, 2.973703, 13.498294], [5.709014, 8.126909, 12.601157], [3.481327, 1.693572, 11.690782], [1.254734, 2.978241, 10.764262], [1.255211, 0.404198, 9.853887], [3.480231, 1.69811, 8.95675], [1.256739, 2.974943, 8.026587], [1.250223, 0.412883, 7.101516], [3.48274, 1.693211, 6.379689], [1.327898, 5.421952, 17.299248], [3.631543, 6.58187, 18.505559], [5.854678, 7.876748, 19.21225], [1.404974, 5.292084, 20.157596], [3.626524, 6.587328, 21.085466], [5.858618, 7.867497, 21.99138], [3.333771, 4.522904, 0.463664], [5.565866, 5.803073, 1.369579], [7.787415, 7.098316, 2.297448], [3.337712, 4.513653, 3.242795], [5.560846, 5.80853, 3.949485], [7.864491, 6.968448, 5.155797], [3.481485, 6.837896, 16.075356], [3.485838, 4.258931, 15.353528], [5.707486, 5.556164, 14.428457], [3.483994, 6.832996, 13.498294], [3.48085, 4.267615, 12.601157], [5.709491, 5.552866, 11.690782], [3.482898, 6.837535, 10.764262], [3.483375, 4.263492, 9.853887], [5.708395, 5.557404, 8.95675], [3.484903, 6.834237, 8.026587], [3.478387, 4.272176, 7.101516], [5.710904, 5.552505, 6.379689], [3.556062, 1.562659, 17.299248], [5.859707, 2.722577, 18.505559], [8.082842, 4.017454, 19.21225], [3.633139, 1.432791, 20.157596], [5.854688, 2.728034, 21.085466], [8.086783, 4.008203, 21.99138], [5.561936, 0.66361, 0.463664], [7.79403, 1.943779, 1.369579], [10.01558, 3.239023, 2.297448], [5.565876, 0.654359, 3.242795], [7.789011, 1.949237, 3.949485], [10.092656, 3.109155, 5.155797], [5.70965, 2.978602, 16.075356], [10.17033, 8.118224, 15.353528], [7.935651, 1.69687, 14.428457], [5.712159, 2.973703, 13.498294], [10.165342, 8.126909, 12.601157], [7.937656, 1.693572, 11.690782], [5.711063, 2.978241, 10.764262], [5.71154, 0.404198, 9.853887], [7.936559, 1.69811, 8.95675], [5.713068, 2.974943, 8.026587], [5.706552, 0.412883, 7.101516], [7.939069, 1.693211, 6.379689], [5.784226, 5.421952, 17.299248], [8.087871, 6.58187, 18.505559], [10.311006, 7.876748, 19.21225], [5.861303, 5.292084, 20.157596], [8.082852, 6.587328, 21.085466], [10.314947, 7.867497, 21.99138], [7.7901, 4.522904, 0.463664], [10.022194, 5.803073, 1.369579], [12.243744, 7.098316, 2.297448], [7.79404, 4.513653, 3.242795], [10.017175, 5.80853, 3.949485], [12.32082, 6.968448, 5.155797], [7.937814, 6.837896, 16.075356], [7.942166, 4.258931, 15.353528], [10.163815, 5.556164, 14.428457], [7.940323, 6.832996, 13.498294], [7.937178, 4.267615, 12.601157], [10.16582, 5.552866, 11.690782], [7.939227, 6.837535, 10.764262], [7.939704, 4.263492, 9.853887], [10.164723, 5.557404, 8.95675], [7.941232, 6.834237, 8.026587], [7.934716, 4.272176, 7.101516], [10.167233, 5.552505, 6.379689]]}}, {"cell": "Σ3(111) tilt boundary with one Cd", "site": "in place of one Mo, 0.0 Å from site 3, 14 neighbours at 2.86–3.30 Å and the next at 4.45", "energy_from_the_grain_eV": -1.272, "k_mesh": [5, 5, 2], "energy_eV": -480171.72218287055, "stress_GPa": [[1.576, 0.0053, 0.1757], [0.0053, 1.5636, -0.3176], [0.1757, -0.3176, 0.3005]], "total_site_moment_bohr_magnetons": 0.0, "start_made_by": "relaxation in the learned potential PET-OMat", "start_angstrom": {"symbols": ["Mo", "Mo", "Mo", "Mo", "Mo", "Mo", "Mo", "Mo", "Mo", "Mo", "Mo", "Mo", "Mo", "Mo", "Mo", "Mo", "Mo", "Mo", "Mo", "Mo", "Mo", "Mo", "Mo", "Mo", "Mo", "Mo", "Mo", "Mo", "Mo", "Mo", "Mo", "Mo", "Mo", "Mo", "Mo", "Mo", "Mo", "Mo", "Mo", "Mo", "Mo", "Mo", "Mo", "Mo", "Mo", "Mo", "Mo", "Mo", "Cd", "Mo", "Mo", "Mo", "Mo", "Mo", "Mo", "Mo", "Mo", "Mo", "Mo", "Mo", "Mo", "Mo", "Mo", "Mo", "Mo", "Mo", "Mo", "Mo", "Mo", "Mo", "Mo", "Mo", "Mo", "Mo", "Mo", "Mo", "Mo", "Mo", "Mo", "Mo", "Mo", "Mo", "Mo", "Mo", "Mo", "Mo", "Mo", "Mo", "Mo", "Mo", "Mo", "Mo", "Mo", "Mo", "Mo", "Mo"], "cell": [[8.912657, 0.0, 0.0], [4.456328, 7.718587, 0.0], [-1.931076, 0.771859, 22.430559]], "positions": [[-0.896953, 1.548168, 17.31113], [1.331355, 2.769879, 18.565275], [3.631062, 4.026456, 19.196288], [-0.81906, 1.42655, 20.193149], [1.39429, 2.748329, 21.101891], [3.636613, 4.020343, 22.003171], [1.110448, 0.672965, 0.476333], [3.341811, 1.958404, 1.382227], [5.564231, 3.25079, 2.307663], [1.114115, 0.667453, 3.254076], [3.336576, 1.964144, 3.957745], [5.638015, 3.114119, 5.161778], [1.219675, 3.003806, 16.086691], [5.710378, 8.115868, 15.364446], [3.478769, 1.688959, 14.394359], [1.249039, 2.970594, 13.49832], [5.708254, 8.123925, 12.596973], [3.479628, 1.68676, 11.688375], [1.251896, 2.97261, 10.764919], [1.254673, 0.40032, 9.854349], [3.47748, 1.693946, 8.954738], [1.253787, 2.970573, 8.027843], [1.247682, 0.409467, 7.102565], [3.480381, 1.689974, 6.384676], [1.346493, 5.434225, 17.304409], [3.63272, 6.602045, 18.509164], [5.86264, 7.890405, 19.207801], [1.427129, 5.315769, 20.186906], [3.633666, 6.597788, 21.086373], [5.866744, 7.881666, 22.005181], [3.342511, 4.53953, 0.476002], [5.570546, 5.817101, 1.379435], [7.794475, 7.113419, 2.307684], [3.342855, 4.527957, 3.253235], [5.565859, 5.822847, 3.956954], [7.865528, 6.971549, 5.16163], [3.482123, 6.828247, 16.082911], [3.48181, 4.259284, 15.355083], [5.685423, 5.559989, 14.401289], [3.478359, 6.831417, 13.506698], [3.477139, 4.258112, 12.594459], [5.702649, 5.54969, 11.687792], [3.480343, 6.832293, 10.76429], [3.480986, 4.25575, 9.854333], [5.705244, 5.55288, 8.956745], [3.482466, 6.829568, 8.029436], [3.475971, 4.268809, 7.102337], [5.707949, 5.549744, 6.38398], [3.567458, 1.571824, 17.301699], [5.927339, 2.750437, 18.528265], [8.075792, 4.049975, 19.221816], [3.637772, 1.450328, 20.201742], [5.864615, 2.747268, 21.098896], [8.089835, 4.025207, 22.004745], [5.565777, 0.678874, 0.476894], [7.79868, 1.958539, 1.379848], [10.020055, 3.253407, 2.307872], [5.570944, 0.667537, 3.260006], [7.794698, 1.964259, 3.958072], [10.093808, 3.113581, 5.160948], [5.751899, 3.023635, 16.056681], [10.162352, 8.114907, 15.380263], [7.933099, 1.672718, 14.419694], [5.716837, 2.971108, 13.494506], [10.161405, 8.122744, 12.600476], [7.935553, 1.683016, 11.68971], [5.709446, 2.972455, 10.76407], [5.707643, 0.400189, 9.85423], [7.934413, 1.692768, 8.958276], [5.710948, 2.970594, 8.028386], [5.704501, 0.409258, 7.102809], [7.936215, 1.689518, 6.384273], [5.768145, 5.436854, 17.294453], [8.107529, 6.552682, 18.504546], [10.319986, 7.889016, 19.220933], [5.850253, 5.315961, 20.176542], [8.087157, 6.597615, 21.095522], [10.316401, 7.882772, 22.008455], [7.791059, 4.539744, 0.474758], [10.026431, 5.817017, 1.379154], [12.246166, 7.113709, 2.308163], [7.798387, 4.52769, 3.251653], [10.02165, 5.821742, 3.958258], [12.322541, 6.972128, 5.162093], [7.919119, 6.749858, 16.027485], [7.951522, 4.236336, 15.352829], [10.177278, 5.5603, 14.411295], [7.938353, 6.817384, 13.491219], [7.936706, 4.258993, 12.597479], [10.167765, 5.54953, 11.688558], [7.937119, 6.83135, 10.761809], [7.937624, 4.257882, 9.853779], [10.163305, 5.552635, 8.957611], [7.938656, 6.829241, 8.028621], [7.932439, 4.268354, 7.103743], [10.164758, 5.549759, 6.384673]]}, "relaxed_by_dft_angstrom": {"symbols": ["Mo", "Mo", "Mo", "Mo", "Mo", "Mo", "Mo", "Mo", "Mo", "Mo", "Mo", "Mo", "Mo", "Mo", "Mo", "Mo", "Mo", "Mo", "Mo", "Mo", "Mo", "Mo", "Mo", "Mo", "Mo", "Mo", "Mo", "Mo", "Mo", "Mo", "Mo", "Mo", "Mo", "Mo", "Mo", "Mo", "Mo", "Mo", "Mo", "Mo", "Mo", "Mo", "Mo", "Mo", "Mo", "Mo", "Mo", "Mo", "Cd", "Mo", "Mo", "Mo", "Mo", "Mo", "Mo", "Mo", "Mo", "Mo", "Mo", "Mo", "Mo", "Mo", "Mo", "Mo", "Mo", "Mo", "Mo", "Mo", "Mo", "Mo", "Mo", "Mo", "Mo", "Mo", "Mo", "Mo", "Mo", "Mo", "Mo", "Mo", "Mo", "Mo", "Mo", "Mo", "Mo", "Mo", "Mo", "Mo", "Mo", "Mo", "Mo", "Mo", "Mo", "Mo", "Mo", "Mo"], "cell": [[8.912657, 0.0, 0.0], [4.456328, 7.718587, 0.0], [-1.931076, 0.771859, 22.430559]], "positions": [[-0.899988, 1.547248, 17.296581], [1.315541, 2.803258, 18.568843], [3.614419, 4.040009, 19.225852], [-0.836722, 1.449098, 20.182961], [1.378959, 2.768163, 21.116362], [3.622233, 4.037249, 22.003263], [1.097533, 0.689836, 0.487734], [3.329138, 1.974971, 1.385602], [5.553514, 3.264175, 2.31325], [1.104261, 0.677978, 3.262872], [3.328202, 1.976525, 3.961035], [5.635906, 3.11716, 5.161755], [1.224851, 2.974632, 16.074569], [5.732441, 8.095103, 15.35248], [3.492329, 1.668204, 14.404083], [1.256584, 2.956783, 13.486505], [5.723026, 8.105619, 12.59689], [3.490473, 1.671554, 11.678721], [1.260596, 2.959536, 10.759962], [1.265071, 0.38849, 9.849727], [3.485251, 1.682841, 8.952827], [1.259965, 2.961038, 8.023486], [1.251795, 0.399942, 7.093228], [3.486986, 1.681123, 6.383527], [1.348938, 5.438506, 17.301834], [3.620202, 6.618732, 18.51569], [5.852432, 7.916151, 19.226696], [1.407038, 5.341697, 20.181045], [3.621297, 6.61827, 21.088922], [5.855107, 7.904141, 22.004068], [3.331259, 4.560511, 0.486661], [5.559696, 5.833479, 1.377122], [7.785136, 7.129968, 2.314578], [3.333153, 4.539836, 3.261312], [5.560609, 5.83108, 3.958694], [7.863415, 6.974859, 5.161731], [3.493459, 6.811632, 16.07891], [3.499315, 4.234171, 15.350318], [5.701305, 5.536425, 14.411262], [3.49289, 6.813264, 13.506724], [3.490726, 4.238324, 12.595886], [5.712842, 5.533992, 11.679796], [3.489884, 6.818953, 10.767324], [3.48985, 4.241723, 9.849046], [5.712103, 5.542315, 8.953301], [3.488751, 6.820332, 8.029731], [3.481463, 4.262198, 7.093654], [5.71361, 5.542027, 6.381694], [3.561504, 1.570948, 17.298273], [5.903808, 2.79378, 18.540141], [8.06686, 4.060612, 19.249068], [3.622001, 1.470201, 20.186309], [5.857387, 2.768555, 21.112378], [8.077703, 4.043235, 22.00873], [5.55446, 0.697083, 0.48955], [7.78986, 1.975017, 1.38404], [10.011242, 3.2682, 2.312822], [5.561149, 0.679834, 3.261968], [7.786591, 1.977713, 3.960227], [10.091816, 3.11733, 5.162712], [5.779832, 2.981633, 16.046141], [10.170081, 8.097092, 15.35623], [7.949995, 1.65663, 14.414503], [5.734619, 2.956932, 13.481319], [10.171721, 8.105288, 12.596654], [7.947672, 1.66612, 11.680344], [5.71916, 2.959582, 10.757626], [5.714933, 0.388497, 9.850691], [7.942009, 1.681139, 8.953838], [5.718203, 2.961449, 8.024257], [5.709763, 0.400099, 7.093277], [7.941802, 1.679683, 6.381874], [5.766573, 5.436992, 17.30984], [8.07748, 6.568905, 18.517747], [10.301159, 7.911878, 19.231554], [5.840451, 5.337675, 20.177959], [8.074399, 6.608945, 21.108153], [10.30174, 7.904311, 22.005304], [7.777936, 4.559319, 0.486335], [10.016083, 5.831294, 1.383326], [12.236672, 7.129199, 2.316416], [7.790294, 4.539432, 3.259627], [10.013403, 5.834534, 3.961835], [12.322503, 6.973886, 5.162658], [7.949, 6.727915, 16.023771], [7.959664, 4.223566, 15.333172], [10.191539, 5.533128, 14.412844], [7.951426, 6.794946, 13.479027], [7.947331, 4.242786, 12.591838], [10.1808, 5.533131, 11.680519], [7.946266, 6.817576, 10.756593], [7.946386, 4.245526, 9.848957], [10.171605, 5.541942, 8.95446], [7.945422, 6.819177, 8.0261], [7.937058, 4.259984, 7.097832], [10.171004, 5.541366, 6.383962]]}}, {"cell": "Σ3(111) tilt boundary with one Cd", "site": "in place of one Mo, 0.4 Å from site 2, 10 neighbours at 2.72–3.15 Å and the next at 3.37", "energy_from_the_grain_eV": -0.634, "k_mesh": [5, 5, 2], "energy_eV": -480171.08676851116, "stress_GPa": [[1.4262, -0.0036, 0.1854], [-0.0036, 1.3753, -0.3161], [0.1854, -0.3161, 0.4639]], "total_site_moment_bohr_magnetons": 0.0, "start_made_by": "relaxation in the learned potential PET-OMat", "start_angstrom": {"symbols": ["Mo", "Mo", "Mo", "Mo", "Mo", "Mo", "Mo", "Mo", "Mo", "Mo", "Mo", "Mo", "Mo", "Mo", "Mo", "Mo", "Mo", "Mo", "Mo", "Mo", "Mo", "Mo", "Mo", "Mo", "Mo", "Mo", "Mo", "Mo", "Mo", "Mo", "Mo", "Mo", "Mo", "Mo", "Mo", "Mo", "Mo", "Mo", "Mo", "Mo", "Mo", "Mo", "Mo", "Mo", "Mo", "Mo", "Mo", "Mo", "Mo", "Mo", "Mo", "Mo", "Mo", "Mo", "Mo", "Mo", "Mo", "Mo", "Mo", "Mo", "Mo", "Mo", "Mo", "Mo", "Mo", "Mo", "Mo", "Mo", "Mo", "Mo", "Mo", "Mo", "Mo", "Mo", "Mo", "Mo", "Mo", "Mo", "Mo", "Mo", "Mo", "Cd", "Mo", "Mo", "Mo", "Mo", "Mo", "Mo", "Mo", "Mo", "Mo", "Mo", "Mo", "Mo", "Mo", "Mo"], "cell": [[8.912657, 0.0, 0.0], [4.456328, 7.718587, 0.0], [-1.931076, 0.771859, 22.430559]], "positions": [[-0.896662, 1.564884, 17.300723], [1.420779, 2.712991, 18.504629], [3.645236, 4.007183, 19.213867], [-0.80811, 1.418615, 20.154952], [1.418201, 2.71477, 21.084023], [3.647061, 3.990964, 21.994107], [1.12767, 0.647522, 0.448131], [3.359585, 1.928534, 1.368542], [5.560103, 3.209254, 2.292679], [1.131003, 0.632309, 3.218979], [3.357376, 1.931167, 3.963517], [5.612003, 3.087705, 5.159172], [1.24069, 2.993108, 16.078864], [5.701819, 8.132618, 15.358882], [3.465003, 1.713103, 14.432189], [1.241898, 2.990159, 13.502538], [5.693966, 8.144041, 12.60556], [3.465408, 1.712321, 11.694814], [1.239089, 2.997414, 10.769706], [1.234771, 0.423056, 9.858431], [3.462941, 1.719249, 8.959989], [1.241343, 2.995574, 8.041128], [1.224967, 0.434868, 7.107528], [3.459501, 1.723275, 6.391497], [1.330302, 5.421512, 17.300435], [3.657739, 6.567619, 18.504781], [5.872952, 7.866126, 19.213973], [1.423929, 5.284995, 20.155045], [3.643672, 6.575409, 21.080779], [5.879592, 7.858205, 21.994833], [3.355682, 4.506415, 0.44863], [5.602697, 5.777905, 1.358307], [7.810844, 7.103981, 2.297667], [3.363272, 4.501433, 3.221845], [5.48255, 5.851784, 3.956695], [7.8695, 7.020424, 5.159783], [3.466942, 6.853353, 16.079981], [3.473838, 4.274136, 15.358645], [5.693334, 5.572466, 14.433595], [3.469574, 6.849872, 13.50181], [3.466145, 4.285639, 12.605531], [5.693519, 5.5716, 11.696384], [3.46588, 6.857616, 10.769247], [3.466045, 4.288291, 9.858478], [5.689585, 5.579339, 8.96217], [3.464074, 6.859689, 8.021647], [3.45886, 4.300936, 7.105938], [5.701285, 5.568539, 6.387323], [3.558106, 1.564365, 17.301091], [5.877122, 2.721774, 18.50352], [8.10094, 4.007294, 19.214597], [3.656447, 1.418274, 20.154432], [5.87458, 2.712954, 21.07919], [8.112101, 3.991092, 21.994619], [5.584015, 0.647479, 0.447007], [7.815752, 1.947304, 1.362382], [10.065679, 3.207297, 2.291572], [5.592894, 0.633189, 3.215972], [7.810097, 1.795876, 3.949954], [10.117509, 3.093818, 5.155885], [5.696588, 2.991951, 16.077028], [10.15829, 8.133146, 15.357939], [7.922121, 1.712723, 14.432745], [5.697419, 2.990371, 13.501617], [10.150273, 8.144532, 12.604714], [7.921824, 1.71243, 11.697008], [5.6935, 2.997411, 10.768861], [5.69678, 0.423328, 9.857609], [7.918588, 1.720571, 8.961932], [5.689737, 2.995112, 8.038915], [5.695415, 0.433462, 7.103544], [7.921699, 1.746704, 6.390343], [5.788378, 5.421499, 17.298619], [8.096633, 6.567853, 18.503695], [10.329266, 7.866615, 19.195793], [5.880847, 5.279429, 20.180664], [8.104484, 6.574909, 21.079716], [10.335403, 7.853412, 21.99259], [7.812336, 4.509092, 0.451357], [10.028012, 5.777648, 1.361546], [12.268681, 7.077392, 2.234914], [7.827596, 4.479267, 3.657739], [10.148678, 5.858332, 3.956182], [12.318626, 6.982264, 5.137342], [7.926669, 6.853591, 16.077826], [7.930099, 4.273976, 15.3582], [10.150276, 5.571732, 14.432571], [7.926075, 6.85038, 13.501691], [7.921868, 4.285654, 12.607033], [10.149918, 5.57147, 11.696786], [7.922581, 6.858335, 10.768082], [7.921865, 4.285393, 9.864511], [10.146964, 5.579069, 8.961713], [7.922027, 6.863044, 8.036366], [7.913999, 4.299594, 7.127437], [10.131014, 5.562789, 6.388055]]}, "relaxed_by_dft_angstrom": {"symbols": ["Mo", "Mo", "Mo", "Mo", "Mo", "Mo", "Mo", "Mo", "Mo", "Mo", "Mo", "Mo", "Mo", "Mo", "Mo", "Mo", "Mo", "Mo", "Mo", "Mo", "Mo", "Mo", "Mo", "Mo", "Mo", "Mo", "Mo", "Mo", "Mo", "Mo", "Mo", "Mo", "Mo", "Mo", "Mo", "Mo", "Mo", "Mo", "Mo", "Mo", "Mo", "Mo", "Mo", "Mo", "Mo", "Mo", "Mo", "Mo", "Mo", "Mo", "Mo", "Mo", "Mo", "Mo", "Mo", "Mo", "Mo", "Mo", "Mo", "Mo", "Mo", "Mo", "Mo", "Mo", "Mo", "Mo", "Mo", "Mo", "Mo", "Mo", "Mo", "Mo", "Mo", "Mo", "Mo", "Mo", "Mo", "Mo", "Mo", "Mo", "Mo", "Cd", "Mo", "Mo", "Mo", "Mo", "Mo", "Mo", "Mo", "Mo", "Mo", "Mo", "Mo", "Mo", "Mo", "Mo"], "cell": [[8.912657, 0.0, 0.0], [4.456328, 7.718587, 0.0], [-1.931076, 0.771859, 22.430559]], "positions": [[-0.894871, 1.56622, 17.299778], [1.423416, 2.705668, 18.500736], [3.646578, 3.996539, 19.213156], [-0.806838, 1.410077, 20.144088], [1.423924, 2.70661, 21.083085], [3.650187, 3.979424, 21.979386], [1.133541, 0.635953, 0.450595], [3.363649, 1.919304, 1.345978], [5.566243, 3.194139, 2.301095], [1.144504, 0.630264, 3.17959], [3.366945, 1.92345, 3.988874], [5.622273, 3.100826, 5.137896], [1.239673, 2.996721, 16.077908], [5.699402, 8.135065, 15.362392], [3.460919, 1.71841, 14.431015], [1.238649, 2.996439, 13.506347], [5.688847, 8.149875, 12.610881], [3.460746, 1.71861, 11.698795], [1.234637, 3.005894, 10.778499], [1.225442, 0.431343, 9.860921], [3.456499, 1.728173, 8.976594], [1.237424, 3.006817, 8.044855], [1.222911, 0.442532, 7.11455], [3.454894, 1.728028, 6.422624], [1.330058, 5.422278, 17.297608], [3.668085, 6.559354, 18.50239], [5.878959, 7.864095, 19.216749], [1.428612, 5.282163, 20.143103], [3.647065, 6.567069, 21.076111], [5.886278, 7.85313, 21.977148], [3.362601, 4.498444, 0.45122], [5.614267, 5.766348, 1.353387], [7.819505, 7.095373, 2.305085], [3.366833, 4.482728, 3.179492], [5.480662, 5.842093, 3.966492], [7.867426, 6.999956, 5.150674], [3.458113, 6.859338, 16.082136], [3.473418, 4.278337, 15.362524], [5.690395, 5.577355, 14.441535], [3.467065, 6.854694, 13.501158], [3.462483, 4.292241, 12.610531], [5.691629, 5.577369, 11.69991], [3.460563, 6.865322, 10.779907], [3.459969, 4.301314, 9.861003], [5.679088, 5.59039, 8.970095], [3.458897, 6.866459, 7.999518], [3.455796, 4.3065, 7.106549], [5.7097, 5.578052, 6.398999], [3.555996, 1.566435, 17.29533], [5.882496, 2.72422, 18.502816], [8.108559, 3.998176, 19.215191], [3.66446, 1.409693, 20.141279], [5.88011, 2.703199, 21.078559], [8.120224, 3.980693, 21.98085], [5.591293, 0.636055, 0.450173], [7.82129, 1.951906, 1.367298], [10.075241, 3.192732, 2.300396], [5.590321, 0.629104, 3.177068], [7.821812, 1.776211, 3.970586], [10.108008, 3.102137, 5.137133], [5.691835, 2.987567, 16.077498], [10.15641, 8.137552, 15.353448], [7.919773, 1.718744, 14.43584], [5.694372, 2.997711, 13.504728], [10.146659, 8.150722, 12.609717], [7.917598, 1.721845, 11.701604], [5.686263, 3.005855, 10.777369], [5.69351, 0.431929, 9.859508], [7.914659, 1.72057, 8.976026], [5.680621, 3.007853, 8.042948], [5.686605, 0.443433, 7.117926], [7.911475, 1.769752, 6.415976], [5.788893, 5.420333, 17.310453], [8.092009, 6.556664, 18.499735], [10.333084, 7.860157, 19.183941], [5.885317, 5.271547, 20.176563], [8.112453, 6.566586, 21.076913], [10.340409, 7.846514, 21.989726], [7.816879, 4.499973, 0.452396], [10.024028, 5.763722, 1.359981], [12.275532, 7.068317, 2.249828], [7.829012, 4.474461, 3.599117], [10.168142, 5.845114, 3.970468], [12.315073, 6.984074, 5.101808], [7.930098, 6.862229, 16.076919], [7.926399, 4.277915, 15.364693], [10.146529, 5.5753, 14.434396], [7.921802, 6.854078, 13.504468], [7.916331, 4.291538, 12.612156], [10.142708, 5.576868, 11.699984], [7.916844, 6.867957, 10.777791], [7.915575, 4.294455, 9.858124], [10.148213, 5.588997, 8.972585], [7.914689, 6.874096, 8.044988], [7.911713, 4.300765, 7.153827], [10.108842, 5.574626, 6.407779]]}}, {"cell": "Σ3(111) tilt boundary with one Cd", "site": "in place of one Mo, 0.1 Å from site 1, with like sites only 2.45 Å apart, 11 neighbours at 2.55–3.01 Å and the next at 4.04", "energy_from_the_grain_eV": -0.258, "k_mesh": [5, 5, 2], "energy_eV": -480170.7051535588, "stress_GPa": [[1.611, 0.0149, 0.0139], [0.0149, 1.6841, -0.0476], [0.0139, -0.0476, 0.1573]], "total_site_moment_bohr_magnetons": 0.0, "start_made_by": "relaxation in the learned potential PET-OMat", "start_angstrom": {"symbols": ["Mo", "Mo", "Mo", "Mo", "Mo", "Mo", "Mo", "Mo", "Mo", "Mo", "Mo", "Mo", "Mo", "Mo", "Mo", "Mo", "Mo", "Mo", "Mo", "Mo", "Mo", "Mo", "Mo", "Mo", "Mo", "Mo", "Mo", "Mo", "Mo", "Mo", "Mo", "Mo", "Mo", "Mo", "Mo", "Mo", "Mo", "Mo", "Mo", "Mo", "Mo", "Mo", "Mo", "Mo", "Mo", "Mo", "Mo", "Mo", "Mo", "Mo", "Mo", "Mo", "Mo", "Mo", "Mo", "Mo", "Mo", "Mo", "Mo", "Mo", "Mo", "Mo", "Mo", "Mo", "Mo", "Mo", "Mo", "Mo", "Mo", "Mo", "Mo", "Mo", "Mo", "Mo", "Mo", "Mo", "Mo", "Mo", "Mo", "Mo", "Mo", "Mo", "Cd", "Mo", "Mo", "Mo", "Mo", "Mo", "Mo", "Mo", "Mo", "Mo", "Mo", "Mo", "Mo", "Mo"], "cell": [[8.912657, 0.0, 0.0], [4.456328, 7.718587, 0.0], [-1.931076, 0.771859, 22.430559]], "positions": [[-0.897944, 1.563728, 17.299731], [1.422161, 2.707426, 18.503317], [3.645747, 4.002263, 19.205777], [-0.802892, 1.415442, 20.148957], [1.41319, 2.707287, 21.082189], [3.652011, 3.989159, 21.984947], [1.12838, 0.641608, 0.477667], [3.346093, 1.916408, 1.357106], [5.583997, 3.216337, 2.268979], [1.133157, 0.632773, 3.236799], [3.361565, 1.934544, 3.950358], [5.638057, 3.109536, 5.192052], [1.239875, 2.998545, 16.081306], [5.700456, 8.138145, 15.362895], [3.465063, 1.71824, 14.437324], [1.241321, 2.993459, 13.508026], [5.693538, 8.149273, 12.613408], [3.466789, 1.717817, 11.704876], [1.23873, 3.003281, 10.777952], [1.237714, 0.430086, 9.879014], [3.464792, 1.726102, 8.971441], [1.238598, 2.998328, 8.052421], [1.22802, 0.446258, 7.151232], [3.456195, 1.710999, 6.390727], [1.331346, 5.422566, 17.29895], [3.650455, 6.566762, 18.503512], [5.874621, 7.861382, 19.205873], [1.426324, 5.274264, 20.149632], [3.646663, 6.575319, 21.082072], [5.876121, 7.850658, 21.975799], [3.361368, 4.49959, 0.453012], [5.587858, 5.798029, 1.357349], [7.82463, 7.067665, 2.308618], [3.436459, 4.454026, 3.21487], [5.580545, 5.778535, 3.953022], [7.794058, 7.002935, 5.219543], [3.467478, 6.856684, 16.081511], [3.473334, 4.27812, 15.36298], [5.692981, 5.576564, 14.437628], [3.470871, 6.854832, 13.508094], [3.466153, 4.289595, 12.613037], [5.693303, 5.574143, 11.704759], [3.466195, 6.860559, 10.777661], [3.467714, 4.28746, 9.869665], [5.69075, 5.580236, 8.969431], [3.469331, 6.862241, 8.054988], [3.448814, 4.305626, 7.109957], [5.69354, 5.593714, 6.394035], [3.558765, 1.565061, 17.299301], [5.878531, 2.707636, 18.503614], [8.101949, 4.003207, 19.204763], [3.653249, 1.417691, 20.150277], [5.880351, 2.707044, 21.082567], [8.108055, 3.983366, 21.975322], [5.583363, 0.648846, 0.453411], [7.82929, 1.917155, 1.358134], [10.037937, 3.226977, 2.301479], [5.584999, 0.711205, 3.212807], [7.803199, 1.932461, 3.948824], [10.097759, 3.052352, 5.202903], [5.696002, 2.997784, 16.081862], [10.158498, 8.138134, 15.362025], [7.921233, 1.717598, 14.438551], [5.697682, 2.995018, 13.506981], [10.15056, 8.149657, 12.612941], [7.920666, 1.717292, 11.705567], [5.694174, 3.002918, 10.778714], [5.694784, 0.430111, 9.872731], [7.916511, 1.726022, 8.973288], [5.695002, 3.002308, 8.036389], [5.690133, 0.433985, 7.131999], [7.925435, 1.713703, 6.388461], [5.78582, 5.422014, 17.299325], [8.106325, 6.566547, 18.488909], [10.329342, 7.861464, 19.205497], [5.880117, 5.274108, 20.150435], [8.103099, 6.569263, 21.056714], [10.340532, 7.851116, 21.975661], [7.806749, 4.500251, 0.45317], [10.044412, 5.782338, 1.255689], [12.25383, 7.06899, 2.306293], [7.744101, 4.46116, 3.21872], [10.047666, 5.778366, 3.912124], [12.382851, 6.991767, 5.210605], [7.924974, 6.857501, 16.072278], [7.929428, 4.27762, 15.362461], [10.149823, 5.576738, 14.433912], [7.924459, 6.854992, 13.503781], [7.921703, 4.289099, 12.612954], [10.150553, 5.575398, 11.709148], [7.922985, 6.861041, 10.777249], [7.921922, 4.287476, 9.871314], [10.147255, 5.581841, 8.984525], [7.919177, 6.863003, 8.056564], [7.927533, 4.303101, 7.119242], [10.148902, 5.575916, 6.446901]]}, "relaxed_by_dft_angstrom": {"symbols": ["Mo", "Mo", "Mo", "Mo", "Mo", "Mo", "Mo", "Mo", "Mo", "Mo", "Mo", "Mo", "Mo", "Mo", "Mo", "Mo", "Mo", "Mo", "Mo", "Mo", "Mo", "Mo", "Mo", "Mo", "Mo", "Mo", "Mo", "Mo", "Mo", "Mo", "Mo", "Mo", "Mo", "Mo", "Mo", "Mo", "Mo", "Mo", "Mo", "Mo", "Mo", "Mo", "Mo", "Mo", "Mo", "Mo", "Mo", "Mo", "Mo", "Mo", "Mo", "Mo", "Mo", "Mo", "Mo", "Mo", "Mo", "Mo", "Mo", "Mo", "Mo", "Mo", "Mo", "Mo", "Mo", "Mo", "Mo", "Mo", "Mo", "Mo", "Mo", "Mo", "Mo", "Mo", "Mo", "Mo", "Mo", "Mo", "Mo", "Mo", "Mo", "Mo", "Cd", "Mo", "Mo", "Mo", "Mo", "Mo", "Mo", "Mo", "Mo", "Mo", "Mo", "Mo", "Mo", "Mo"], "cell": [[8.912657, 0.0, 0.0], [4.456328, 7.718587, 0.0], [-1.931076, 0.771859, 22.430559]], "positions": [[-0.899211, 1.565497, 17.294354], [1.420158, 2.703219, 18.503972], [3.645329, 4.00175, 19.206062], [-0.804115, 1.416522, 20.148918], [1.413206, 2.71391, 21.084267], [3.649362, 3.993248, 21.987927], [1.125667, 0.645313, 0.486133], [3.330079, 1.91454, 1.360781], [5.579872, 3.223098, 2.259865], [1.124181, 0.644889, 3.297322], [3.368807, 1.95612, 3.948013], [5.635975, 3.117616, 5.183617], [1.240592, 2.998262, 16.083979], [5.702294, 8.136786, 15.363301], [3.465006, 1.717784, 14.439164], [1.243075, 2.992144, 13.507997], [5.693627, 8.148063, 12.61543], [3.468907, 1.713621, 11.702276], [1.239643, 3.001307, 10.779284], [1.239457, 0.426556, 9.876331], [3.46553, 1.719387, 8.976953], [1.243634, 2.992395, 8.04171], [1.232141, 0.437072, 7.152022], [3.461822, 1.689409, 6.384315], [1.330774, 5.422672, 17.293274], [3.650862, 6.568769, 18.504519], [5.873068, 7.862178, 19.215406], [1.42637, 5.274286, 20.143439], [3.642968, 6.574673, 21.083135], [5.870337, 7.855079, 21.969894], [3.356096, 4.507729, 0.452989], [5.583967, 5.820104, 1.361525], [7.823, 7.076056, 2.331289], [3.428759, 4.465914, 3.205532], [5.574537, 5.772957, 3.95148], [7.839198, 6.979321, 5.251004], [3.467388, 6.856281, 16.083608], [3.474815, 4.276781, 15.364058], [5.69275, 5.576729, 14.438452], [3.472156, 6.852408, 13.508387], [3.467713, 4.287793, 12.614386], [5.695657, 5.571387, 11.701418], [3.466679, 6.8581, 10.779532], [3.466992, 4.282872, 9.868316], [5.694, 5.576327, 8.975803], [3.473643, 6.852431, 8.050338], [3.460742, 4.291024, 7.105219], [5.705179, 5.589394, 6.38995], [3.559311, 1.562858, 17.299003], [5.878972, 2.705277, 18.505085], [8.10041, 4.002975, 19.21109], [3.651902, 1.418196, 20.144726], [5.874895, 2.7127, 21.084959], [8.106426, 3.984049, 21.970524], [5.578624, 0.649916, 0.452343], [7.834592, 1.916742, 1.360234], [10.032506, 3.236057, 2.309154], [5.576081, 0.725184, 3.220522], [7.78604, 1.95364, 3.943643], [10.098751, 3.093506, 5.206573], [5.696209, 2.997988, 16.083946], [10.158941, 8.137219, 15.360455], [7.922479, 1.71696, 14.441047], [5.698409, 2.993952, 13.507043], [10.151258, 8.149752, 12.615077], [7.921976, 1.713841, 11.70323], [5.695224, 3.00065, 10.774116], [5.698253, 0.423048, 9.870205], [7.922379, 1.71938, 8.979255], [5.698901, 2.993077, 8.036659], [5.698084, 0.427725, 7.137132], [7.932364, 1.698288, 6.380396], [5.787129, 5.422421, 17.297413], [8.106148, 6.564797, 18.48779], [10.32866, 7.862694, 19.212069], [5.878284, 5.27487, 20.144831], [8.100756, 6.571827, 21.059843], [10.341989, 7.854887, 21.970335], [7.80483, 4.509741, 0.452565], [10.036167, 5.794024, 1.231547], [12.247047, 7.079437, 2.319537], [7.736895, 4.474265, 3.216582], [10.04793, 5.783895, 3.865719], [12.346396, 6.973596, 5.22641], [7.926122, 6.856247, 16.070095], [7.930543, 4.276249, 15.362061], [10.150811, 5.575916, 14.435697], [7.925886, 6.85255, 13.503953], [7.92095, 4.287305, 12.614573], [10.151843, 5.573278, 11.701902], [7.924982, 6.858186, 10.779634], [7.927782, 4.281865, 9.869114], [10.151657, 5.574242, 8.986903], [7.925827, 6.853194, 8.055779], [7.928855, 4.287053, 7.118696], [10.154045, 5.571905, 6.404468]]}}, {"cell": "clean Σ5(310) tilt boundary", "k_mesh": [4, 3, 2], "energy_eV": -536478.7036538422, "stress_GPa": [[3.341, 0.0, -0.0], [0.0, 1.9473, -0.0], [-0.0, -0.0, 0.4191]], "total_site_moment_bohr_magnetons": 0.0, "start_made_by": "relaxation in the learned potential PET-OMat", "start_angstrom": {"symbols": ["Mo", "Mo", "Mo", "Mo", "Mo", "Mo", "Mo", "Mo", "Mo", "Mo", "Mo", "Mo", "Mo", "Mo", "Mo", "Mo", "Mo", "Mo", "Mo", "Mo", "Mo", "Mo", "Mo", "Mo", "Mo", "Mo", "Mo", "Mo", "Mo", "Mo", "Mo", "Mo", "Mo", "Mo", "Mo", "Mo", "Mo", "Mo", "Mo", "Mo", "Mo", "Mo", "Mo", "Mo", "Mo", "Mo", "Mo", "Mo", "Mo", "Mo", "Mo", "Mo", "Mo", "Mo", "Mo", "Mo", "Mo", "Mo", "Mo", "Mo", "Mo", "Mo", "Mo", "Mo", "Mo", "Mo", "Mo", "Mo", "Mo", "Mo", "Mo", "Mo", "Mo", "Mo", "Mo", "Mo", "Mo", "Mo", "Mo", "Mo", "Mo", "Mo", "Mo", "Mo", "Mo", "Mo", "Mo", "Mo", "Mo", "Mo", "Mo", "Mo", "Mo", "Mo", "Mo", "Mo", "Mo", "Mo", "Mo", "Mo", "Mo", "Mo", "Mo", "Mo", "Mo", "Mo", "Mo", "Mo"], "cell": [[9.4533, 0.0, 0.0], [0.0, 9.964653, 0.0], [0.0, 0.0, 18.447028]], "positions": [[1.595761, 3.231498, 14.533209], [3.253524, 1.236072, 15.439747], [3.229547, 4.246029, 16.446156], [1.664673, 2.236497, 17.459469], [0.089123, 0.262707, 18.42249], [3.229547, 3.235501, 0.988775], [1.677974, 1.263132, 1.995184], [1.595761, 4.250032, 2.901722], [3.5426, 2.213315, 4.105708], [1.96705, 0.285889, 13.329222], [2.338338, 3.231498, 12.125236], [0.680576, 1.236072, 11.218698], [3.855652, 4.246029, 10.212289], [2.269427, 2.236497, 9.198976], [0.693877, 0.262707, 8.235955], [3.855652, 3.235501, 7.222642], [2.256126, 1.263132, 6.216233], [2.338338, 4.250032, 5.309695], [3.171311, 8.213825, 14.533209], [4.829074, 6.218399, 15.439747], [4.805097, 9.228356, 16.446156], [3.240223, 7.218823, 17.459469], [1.664673, 5.245033, 18.42249], [4.805097, 8.217828, 0.988775], [3.253524, 6.245458, 1.995184], [3.171311, 9.232358, 2.901722], [5.11815, 7.195641, 4.105708], [3.5426, 5.268216, 13.329222], [3.913888, 8.213825, 12.125236], [2.256126, 6.218399, 11.218698], [5.431202, 9.228356, 10.212289], [3.844977, 7.218823, 9.198976], [2.269427, 5.245033, 8.235955], [5.431202, 8.217828, 7.222642], [3.831676, 6.245458, 6.216233], [3.913888, 9.232358, 5.309695], [4.746861, 3.231498, 14.533209], [6.404624, 1.236072, 15.439747], [6.380647, 4.246029, 16.446156], [4.815773, 2.236497, 17.459469], [3.240223, 0.262707, 18.42249], [6.380647, 3.235501, 0.988775], [4.829074, 1.263132, 1.995184], [4.746861, 4.250032, 2.901722], [6.6937, 2.213315, 4.105708], [5.11815, 0.285889, 13.329222], [5.489438, 3.231498, 12.125236], [3.831676, 1.236072, 11.218698], [7.006752, 4.246029, 10.212289], [5.420527, 2.236497, 9.198976], [3.844977, 0.262707, 8.235955], [7.006752, 3.235501, 7.222642], [5.407226, 1.263132, 6.216233], [5.489438, 4.250032, 5.309695], [6.322411, 8.213825, 14.533209], [7.980174, 6.218399, 15.439747], [7.956197, 9.228356, 16.446156], [6.391323, 7.218823, 17.459469], [4.815773, 5.245033, 18.42249], [7.956197, 8.217828, 0.988775], [6.404624, 6.245458, 1.995184], [6.322411, 9.232358, 2.901722], [8.26925, 7.195641, 4.105708], [6.6937, 5.268216, 13.329222], [7.064988, 8.213825, 12.125236], [5.407226, 6.218399, 11.218698], [8.582302, 9.228356, 10.212289], [6.996077, 7.218823, 9.198976], [5.420527, 5.245033, 8.235955], [8.582302, 8.217828, 7.222642], [6.982776, 6.245458, 6.216233], [7.064988, 9.232358, 5.309695], [7.897961, 3.231498, 14.533209], [0.102424, 1.236072, 15.439747], [0.078447, 4.246029, 16.446156], [7.966873, 2.236497, 17.459469], [6.391323, 0.262707, 18.42249], [0.078447, 3.235501, 0.988775], [7.980174, 1.263132, 1.995184], [7.897961, 4.250032, 2.901722], [0.3915, 2.213315, 4.105708], [8.26925, 0.285889, 13.329222], [8.640538, 3.231498, 12.125236], [6.982776, 1.236072, 11.218698], [0.704552, 4.246029, 10.212289], [8.571627, 2.236497, 9.198976], [6.996077, 0.262707, 8.235955], [0.704552, 3.235501, 7.222642], [8.558326, 1.263132, 6.216233], [8.640538, 4.250032, 5.309695], [0.020211, 8.213825, 14.533209], [1.677974, 6.218399, 15.439747], [1.653997, 9.228356, 16.446156], [0.089123, 7.218823, 17.459469], [7.966873, 5.245033, 18.42249], [1.653997, 8.217828, 0.988775], [0.102424, 6.245458, 1.995184], [0.020211, 9.232358, 2.901722], [1.96705, 7.195641, 4.105708], [0.3915, 5.268216, 13.329222], [0.762788, 8.213825, 12.125236], [8.558326, 6.218399, 11.218698], [2.280102, 9.228356, 10.212289], [0.693877, 7.218823, 9.198976], [8.571627, 5.245033, 8.235955], [2.280102, 8.217828, 7.222642], [0.680576, 6.245458, 6.216233], [0.762788, 9.232358, 5.309695]]}, "relaxed_by_dft_angstrom": {"symbols": ["Mo", "Mo", "Mo", "Mo", "Mo", "Mo", "Mo", "Mo", "Mo", "Mo", "Mo", "Mo", "Mo", "Mo", "Mo", "Mo", "Mo", "Mo", "Mo", "Mo", "Mo", "Mo", "Mo", "Mo", "Mo", "Mo", "Mo", "Mo", "Mo", "Mo", "Mo", "Mo", "Mo", "Mo", "Mo", "Mo", "Mo", "Mo", "Mo", "Mo", "Mo", "Mo", "Mo", "Mo", "Mo", "Mo", "Mo", "Mo", "Mo", "Mo", "Mo", "Mo", "Mo", "Mo", "Mo", "Mo", "Mo", "Mo", "Mo", "Mo", "Mo", "Mo", "Mo", "Mo", "Mo", "Mo", "Mo", "Mo", "Mo", "Mo", "Mo", "Mo", "Mo", "Mo", "Mo", "Mo", "Mo", "Mo", "Mo", "Mo", "Mo", "Mo", "Mo", "Mo", "Mo", "Mo", "Mo", "Mo", "Mo", "Mo", "Mo", "Mo", "Mo", "Mo", "Mo", "Mo", "Mo", "Mo", "Mo", "Mo", "Mo", "Mo", "Mo", "Mo", "Mo", "Mo", "Mo", "Mo"], "cell": [[9.4533, 0.0, 0.0], [0.0, 9.964653, 0.0], [0.0, 0.0, 18.447028]], "positions": [[1.545399, 3.231397, 14.525687], [3.215386, 1.236383, 15.444027], [3.210681, 4.246553, 16.451432], [1.638104, 2.239576, 17.453276], [0.062554, 0.259628, 18.428683], [3.210681, 3.234977, 0.983498], [1.639836, 1.262821, 1.990903], [1.545399, 4.250133, 2.909244], [3.5426, 2.216938, 4.105708], [1.96705, 0.282266, 13.329222], [2.388701, 3.231397, 12.132758], [0.718713, 1.236383, 11.214417], [3.874518, 4.246553, 10.207012], [2.295996, 2.239576, 9.205169], [0.720446, 0.259628, 8.229762], [3.874518, 3.234977, 7.227918], [2.294263, 1.262821, 6.220513], [2.388701, 4.250133, 5.302173], [3.120949, 8.213724, 14.525687], [4.790936, 6.218709, 15.444027], [4.786231, 9.22888, 16.451432], [3.213654, 7.221902, 17.453276], [1.638104, 5.241955, 18.428683], [4.786231, 8.217304, 0.983498], [3.215386, 6.245147, 1.990903], [3.120949, 9.23246, 2.909244], [5.11815, 7.199264, 4.105708], [3.5426, 5.264593, 13.329222], [3.964251, 8.213724, 12.132758], [2.294263, 6.218709, 11.214417], [5.450068, 9.22888, 10.207012], [3.871546, 7.221902, 9.205169], [2.295996, 5.241955, 8.229762], [5.450068, 8.217304, 7.227918], [3.869813, 6.245147, 6.220513], [3.964251, 9.23246, 5.302173], [4.696499, 3.231397, 14.525687], [6.366486, 1.236383, 15.444027], [6.361781, 4.246553, 16.451432], [4.789204, 2.239576, 17.453276], [3.213654, 0.259628, 18.428683], [6.361781, 3.234977, 0.983498], [4.790936, 1.262821, 1.990903], [4.696499, 4.250133, 2.909244], [6.6937, 2.216938, 4.105708], [5.11815, 0.282266, 13.329222], [5.539801, 3.231397, 12.132758], [3.869813, 1.236383, 11.214417], [7.025618, 4.246553, 10.207012], [5.447096, 2.239576, 9.205169], [3.871546, 0.259628, 8.229762], [7.025618, 3.234977, 7.227918], [5.445363, 1.262821, 6.220513], [5.539801, 4.250133, 5.302173], [6.272049, 8.213724, 14.525687], [7.942036, 6.218709, 15.444027], [7.937331, 9.22888, 16.451432], [6.364754, 7.221902, 17.453276], [4.789204, 5.241955, 18.428683], [7.937331, 8.217304, 0.983498], [6.366486, 6.245147, 1.990903], [6.272049, 9.23246, 2.909244], [8.26925, 7.199264, 4.105708], [6.6937, 5.264593, 13.329222], [7.115351, 8.213724, 12.132758], [5.445363, 6.218709, 11.214417], [8.601168, 9.22888, 10.207012], [7.022646, 7.221902, 9.205169], [5.447096, 5.241955, 8.229762], [8.601168, 8.217304, 7.227918], [7.020913, 6.245147, 6.220513], [7.115351, 9.23246, 5.302173], [7.847599, 3.231397, 14.525687], [0.064286, 1.236383, 15.444027], [0.059581, 4.246553, 16.451432], [7.940304, 2.239576, 17.453276], [6.364754, 0.259628, 18.428683], [0.059581, 3.234977, 0.983498], [7.942036, 1.262821, 1.990903], [7.847599, 4.250133, 2.909244], [0.3915, 2.216938, 4.105708], [8.26925, 0.282266, 13.329222], [8.690901, 3.231397, 12.132758], [7.020913, 1.236383, 11.214417], [0.723418, 4.246553, 10.207012], [8.598196, 2.239576, 9.205169], [7.022646, 0.259628, 8.229762], [0.723418, 3.234977, 7.227918], [8.596463, 1.262821, 6.220513], [8.690901, 4.250133, 5.302173], [-0.030151, 8.213724, 14.525687], [1.639836, 6.218709, 15.444027], [1.635131, 9.22888, 16.451432], [0.062554, 7.221902, 17.453276], [7.940304, 5.241955, 18.428683], [1.635131, 8.217304, 0.983498], [0.064286, 6.245147, 1.990903], [-0.030151, 9.23246, 2.909244], [1.96705, 7.199264, 4.105708], [0.3915, 5.264593, 13.329222], [0.813151, 8.213724, 12.132758], [8.596463, 6.218709, 11.214417], [2.298968, 9.22888, 10.207012], [0.720446, 7.221902, 9.205169], [8.598196, 5.241955, 8.229762], [2.298968, 8.217304, 7.227918], [0.718713, 6.245147, 6.220513], [0.813151, 9.23246, 5.302173]]}}, {"cell": "Σ5(310) tilt boundary with one Cd", "site": "in place of one Mo, 0.2 Å from site 1, 14 neighbours at 2.70–3.35 Å and the next at 4.08", "energy_from_the_grain_eV": -0.672, "k_mesh": [4, 3, 2], "energy_eV": -539778.3281897964, "stress_GPa": [[2.8864, -0.0, 0.2161], [-0.0, 1.6182, -0.0], [0.2161, -0.0, -0.3093]], "total_site_moment_bohr_magnetons": 0.0, "start_made_by": "relaxation in the learned potential PET-OMat", "start_angstrom": {"symbols": ["Mo", "Mo", "Mo", "Mo", "Mo", "Mo", "Mo", "Mo", "Mo", "Mo", "Mo", "Mo", "Mo", "Mo", "Mo", "Mo", "Mo", "Mo", "Mo", "Mo", "Mo", "Mo", "Mo", "Mo", "Mo", "Mo", "Mo", "Mo", "Mo", "Mo", "Mo", "Mo", "Mo", "Mo", "Mo", "Mo", "Mo", "Mo", "Mo", "Mo", "Mo", "Mo", "Mo", "Mo", "Cd", "Mo", "Mo", "Mo", "Mo", "Mo", "Mo", "Mo", "Mo", "Mo", "Mo", "Mo", "Mo", "Mo", "Mo", "Mo", "Mo", "Mo", "Mo", "Mo", "Mo", "Mo", "Mo", "Mo", "Mo", "Mo", "Mo", "Mo", "Mo", "Mo", "Mo", "Mo", "Mo", "Mo", "Mo", "Mo", "Mo", "Mo", "Mo", "Mo", "Mo", "Mo", "Mo", "Mo", "Mo", "Mo", "Mo", "Mo", "Mo", "Mo", "Mo", "Mo", "Mo", "Mo", "Mo", "Mo", "Mo", "Mo", "Mo", "Mo", "Mo", "Mo", "Mo", "Mo"], "cell": [[9.4533, 0.0, 0.0], [0.0, 9.964653, 0.0], [0.0, 0.0, 18.447028]], "positions": [[1.554241, 3.235763, 14.530182], [3.224048, 1.238537, 15.447072], [3.221362, 4.251716, 16.453363], [1.652532, 2.243417, 17.455752], [0.086374, 0.257598, 18.416124], [3.227566, 3.238973, 0.983457], [1.650232, 1.269993, 2.000355], [1.570134, 4.248333, 2.911012], [3.546219, 2.241836, 4.117098], [1.968191, 0.285664, 13.334998], [2.382143, 3.235763, 12.139813], [0.712334, 1.238537, 11.222922], [3.866037, 4.252311, 10.219004], [2.283852, 2.243417, 9.214243], [0.711519, 0.259668, 8.236696], [3.856685, 3.24253, 7.249345], [2.286151, 1.269993, 6.222611], [2.366249, 4.248333, 5.311955], [3.128455, 8.217029, 14.533768], [4.798925, 6.222187, 15.446315], [4.796757, 9.231243, 16.455446], [3.226568, 7.223798, 17.458882], [1.654189, 5.246123, 18.434233], [4.802964, 8.210855, 0.988542], [3.235251, 6.24191, 2.003881], [3.130837, 9.234972, 2.918029], [5.118398, 7.20851, 4.109044], [3.542429, 5.270128, 13.334568], [3.956063, 8.21606, 12.137715], [2.286481, 6.220953, 11.222332], [5.442186, 9.230789, 10.219101], [3.858948, 7.224946, 9.212807], [2.282195, 5.246123, 8.235762], [5.438408, 8.2086, 7.242385], [3.851104, 6.254711, 6.226621], [3.960765, 9.241623, 5.318163], [4.700436, 3.236153, 14.528228], [6.37541, 1.240713, 15.437434], [6.372082, 4.249716, 16.453659], [4.802619, 2.245897, 17.440847], [3.224864, 0.259668, 18.433299], [6.37568, 3.242492, 0.969018], [4.771962, 1.255507, 1.944239], [4.710149, 4.259743, 2.917156], [6.694841, 2.07509, 4.111484], [5.117758, 0.281619, 13.334289], [5.535352, 3.237532, 12.146454], [3.861298, 1.239592, 11.228398], [7.0176, 4.249716, 10.216336], [5.435629, 2.248507, 9.241923], [3.850009, 0.257598, 8.253871], [7.014001, 3.242492, 7.253948], [5.406869, 1.246478, 6.347899], [5.484154, 4.298298, 5.358265], [6.278808, 8.215065, 14.529586], [7.952443, 6.22338, 15.44372], [7.947495, 9.230789, 16.450893], [6.377731, 7.222112, 17.454132], [4.803572, 5.245904, 18.427564], [7.951274, 8.2086, 0.980581], [6.384426, 6.245439, 1.995545], [6.285214, 9.222518, 2.895449], [8.271284, 7.20851, 4.113923], [6.694841, 5.27113, 13.334998], [7.110876, 8.215065, 12.140409], [5.43724, 6.22338, 11.226275], [8.592925, 9.231243, 10.214548], [7.011952, 7.222112, 9.215863], [5.43325, 5.245271, 8.249881], [8.586718, 8.210855, 7.234424], [7.005256, 6.245439, 6.227421], [7.10447, 9.222518, 5.327519], [7.854332, 3.237532, 14.523541], [0.075085, 1.239592, 15.441597], [0.070344, 4.252311, 16.45099], [7.954055, 2.248507, 17.428073], [6.377963, 0.261561, 18.412497], [0.079696, 3.24253, 0.973621], [7.982814, 1.246478, 1.875068], [7.90553, 4.298298, 2.864703], [0.390164, 2.241836, 4.105869], [8.271925, 0.281619, 13.335706], [8.689247, 3.236153, 12.141767], [7.014273, 1.240713, 11.23256], [0.71502, 4.251716, 10.216632], [8.587065, 2.245897, 9.229148], [7.01172, 0.261561, 8.257498], [0.708815, 3.238973, 7.239509], [8.61772, 1.255507, 6.278727], [8.679534, 4.259743, 5.305812], [-0.019679, 8.21606, 14.532281], [1.649902, 6.220953, 15.447662], [1.647105, 9.229289, 16.444601], [0.077435, 7.224946, 17.457188], [7.956434, 5.245271, 18.420114], [1.651815, 8.227935, 0.985202], [0.085278, 6.254711, 1.996345], [-0.024381, 9.241623, 2.904804], [1.968191, 7.205245, 4.111484], [0.393954, 5.270128, 13.335427], [0.807929, 8.217029, 12.136228], [8.590757, 6.222187, 11.22368], [2.289276, 9.229289, 10.225394], [0.709815, 7.223798, 9.211113], [8.586111, 5.245904, 8.242431], [2.284567, 8.227935, 7.237764], [0.701132, 6.24191, 6.219086], [0.805546, 9.234972, 5.304939]]}, "relaxed_by_dft_angstrom": {"symbols": ["Mo", "Mo", "Mo", "Mo", "Mo", "Mo", "Mo", "Mo", "Mo", "Mo", "Mo", "Mo", "Mo", "Mo", "Mo", "Mo", "Mo", "Mo", "Mo", "Mo", "Mo", "Mo", "Mo", "Mo", "Mo", "Mo", "Mo", "Mo", "Mo", "Mo", "Mo", "Mo", "Mo", "Mo", "Mo", "Mo", "Mo", "Mo", "Mo", "Mo", "Mo", "Mo", "Mo", "Mo", "Cd", "Mo", "Mo", "Mo", "Mo", "Mo", "Mo", "Mo", "Mo", "Mo", "Mo", "Mo", "Mo", "Mo", "Mo", "Mo", "Mo", "Mo", "Mo", "Mo", "Mo", "Mo", "Mo", "Mo", "Mo", "Mo", "Mo", "Mo", "Mo", "Mo", "Mo", "Mo", "Mo", "Mo", "Mo", "Mo", "Mo", "Mo", "Mo", "Mo", "Mo", "Mo", "Mo", "Mo", "Mo", "Mo", "Mo", "Mo", "Mo", "Mo", "Mo", "Mo", "Mo", "Mo", "Mo", "Mo", "Mo", "Mo", "Mo", "Mo", "Mo", "Mo", "Mo", "Mo"], "cell": [[9.4533, 0.0, 0.0], [0.0, 9.964653, 0.0], [0.0, 0.0, 18.447028]], "positions": [[1.551607, 3.235007, 14.527075], [3.226102, 1.234687, 15.449354], [3.21698, 4.248685, 16.452539], [1.648406, 2.240593, 17.453747], [0.083619, 0.257094, 18.41385], [3.220424, 3.239614, 0.983581], [1.660346, 1.274009, 2.007273], [1.559829, 4.252389, 2.910091], [3.546002, 2.243008, 4.12398], [1.968191, 0.288645, 13.334997], [2.384775, 3.235007, 12.14292], [0.710281, 1.234687, 11.22064], [3.869047, 4.249563, 10.219375], [2.287976, 2.240593, 9.216248], [0.713554, 0.258195, 8.237303], [3.865086, 3.2337, 7.244184], [2.276037, 1.274009, 6.215694], [2.376554, 4.252389, 5.312876], [3.120738, 8.216399, 14.531309], [4.799636, 6.219995, 15.447075], [4.792686, 9.228892, 16.455116], [3.222071, 7.223083, 17.45821], [1.648372, 5.242114, 18.433089], [4.798743, 8.211838, 0.991365], [3.233683, 6.240512, 1.997524], [3.136407, 9.234255, 2.917805], [5.108382, 7.213869, 4.105019], [3.544361, 5.269298, 13.335689], [3.96409, 8.216921, 12.142169], [2.287792, 6.21816, 11.223273], [5.44725, 9.230482, 10.221957], [3.864549, 7.222293, 9.215442], [2.288011, 5.242114, 8.236906], [5.442338, 8.211508, 7.240325], [3.856853, 6.252266, 6.23479], [3.956814, 9.249251, 5.318702], [4.698036, 3.237357, 14.526413], [6.376563, 1.240376, 15.437899], [6.369185, 4.248356, 16.456543], [4.800601, 2.243947, 17.443972], [3.222829, 0.258195, 18.432692], [6.370392, 3.240646, 0.987107], [4.785166, 1.267932, 1.949968], [4.705784, 4.260363, 2.920728], [6.694841, 2.064372, 4.111483], [5.117232, 0.286629, 13.334761], [5.538516, 3.240126, 12.148351], [3.858923, 1.238872, 11.225891], [7.020498, 4.248356, 10.213452], [5.440633, 2.247354, 9.239107], [3.852764, 0.257094, 8.256145], [7.019291, 3.240646, 7.235859], [5.40544, 1.243006, 6.338663], [5.494033, 4.299327, 5.345257], [6.272737, 8.216455, 14.527277], [7.952355, 6.223037, 15.446015], [7.942433, 9.230482, 16.448038], [6.372565, 7.221275, 17.454688], [4.798347, 5.245852, 18.427978], [7.947345, 8.211508, 0.982642], [6.382805, 6.250103, 2.002801], [6.282893, 9.23079, 2.90257], [8.281301, 7.213869, 4.117948], [6.694841, 5.271061, 13.334997], [7.116946, 8.216455, 12.142717], [5.437328, 6.223037, 11.22398], [8.596996, 9.228892, 10.214879], [7.017118, 7.221275, 9.215307], [5.437672, 5.244604, 8.246839], [8.59094, 8.211838, 7.231601], [7.006877, 6.250103, 6.220166], [7.10679, 9.23079, 5.320396], [7.851167, 3.240126, 14.521644], [0.07746, 1.238872, 15.444104], [0.067335, 4.249563, 16.45062], [7.94905, 2.247354, 17.430887], [6.379365, 0.258746, 18.411164], [0.071297, 3.2337, 0.978783], [7.984242, 1.243006, 1.884304], [7.89565, 4.299327, 2.87771], [0.390381, 2.243008, 4.098987], [8.272451, 0.286629, 13.335234], [8.691647, 3.237357, 12.143582], [7.013119, 1.240376, 11.232096], [0.719403, 4.248685, 10.217456], [8.589082, 2.243947, 9.226023], [7.010318, 0.258746, 8.258831], [0.715959, 3.239614, 7.239386], [8.604517, 1.267932, 6.272999], [8.683898, 4.260363, 5.302239], [-0.027708, 8.216921, 14.527826], [1.64859, 6.21816, 15.446722], [1.641579, 9.22846, 16.445748], [0.071834, 7.222293, 17.454553], [7.952011, 5.244604, 18.423156], [1.644676, 8.22648, 0.988143], [0.07953, 6.252266, 1.988177], [-0.020431, 9.249251, 2.904265], [1.968191, 7.209167, 4.111483], [0.392022, 5.269298, 13.334306], [0.815645, 8.216399, 12.138686], [8.590046, 6.219995, 11.22292], [2.294804, 9.22846, 10.224247], [0.714312, 7.223083, 9.211785], [8.591335, 5.245852, 8.242017], [2.291707, 8.22648, 7.234824], [0.7027, 6.240512, 6.225443], [0.799976, 9.234255, 5.305162]]}}, {"cell": "Σ5(310) tilt boundary with one Cd", "site": "in place of one Mo, 0.0 Å from site 2, with like sites only 2.54 Å apart, 13 neighbours at 2.63–3.32 Å and the next at 3.93", "energy_from_the_grain_eV": -0.498, "k_mesh": [4, 3, 2], "energy_eV": -539778.1529925364, "stress_GPa": [[3.0754, -0.0602, -0.0071], [-0.0602, 1.6356, 0.1363], [-0.0071, 0.1363, -0.3773]], "total_site_moment_bohr_magnetons": 0.0, "start_made_by": "relaxation in the learned potential PET-OMat", "start_angstrom": {"symbols": ["Mo", "Mo", "Mo", "Mo", "Mo", "Mo", "Mo", "Mo", "Mo", "Mo", "Mo", "Mo", "Mo", "Mo", "Mo", "Mo", "Mo", "Mo", "Mo", "Mo", "Mo", "Mo", "Mo", "Mo", "Mo", "Mo", "Mo", "Mo", "Mo", "Mo", "Mo", "Mo", "Mo", "Mo", "Mo", "Mo", "Mo", "Mo", "Mo", "Mo", "Mo", "Mo", "Mo", "Mo", "Mo", "Mo", "Mo", "Mo", "Mo", "Mo", "Mo", "Mo", "Mo", "Mo", "Mo", "Mo", "Mo", "Mo", "Mo", "Mo", "Mo", "Cd", "Mo", "Mo", "Mo", "Mo", "Mo", "Mo", "Mo", "Mo", "Mo", "Mo", "Mo", "Mo", "Mo", "Mo", "Mo", "Mo", "Mo", "Mo", "Mo", "Mo", "Mo", "Mo", "Mo", "Mo", "Mo", "Mo", "Mo", "Mo", "Mo", "Mo", "Mo", "Mo", "Mo", "Mo", "Mo", "Mo", "Mo", "Mo", "Mo", "Mo", "Mo", "Mo", "Mo", "Mo", "Mo", "Mo"], "cell": [[9.4533, 0.0, 0.0], [0.0, 9.964653, 0.0], [0.0, 0.0, 18.447028]], "positions": [[1.546952, 3.233741, 14.527623], [3.218716, 1.246265, 15.442023], [3.212774, 4.25589, 16.452352], [1.641567, 2.250667, 17.45433], [0.069568, 0.276737, 18.421878], [3.206592, 3.250042, 0.979765], [1.642978, 1.271269, 1.995394], [1.545545, 4.262856, 2.913361], [3.550839, 2.215033, 4.104733], [1.96833, 0.2878, 13.334139], [2.388289, 3.233621, 12.138485], [0.718778, 1.2366, 11.221775], [3.873417, 4.245633, 10.216325], [2.29546, 2.236387, 9.212534], [0.722578, 0.257501, 8.239119], [3.870438, 3.227165, 7.239171], [2.292387, 1.255679, 6.221272], [2.389172, 4.244313, 5.308468], [3.125811, 8.223381, 14.531505], [4.794688, 6.225845, 15.444903], [4.788528, 9.242541, 16.443056], [3.204784, 7.225005, 17.441713], [1.636825, 5.263262, 18.424681], [4.757651, 8.202758, 0.918845], [3.218727, 6.250788, 1.989424], [3.128868, 9.238983, 2.900319], [5.074532, 7.035518, 4.171944], [3.542001, 5.269958, 13.337382], [3.96659, 8.216342, 12.144614], [2.29256, 6.220105, 11.218736], [5.450746, 9.229421, 10.222161], [3.870727, 7.220947, 9.22306], [2.293254, 5.236311, 8.242152], [5.448759, 8.214589, 7.252477], [3.86249, 6.236468, 6.253006], [3.953057, 9.207545, 5.315056], [4.697842, 3.23921, 14.524852], [6.368008, 1.2404, 15.461952], [6.363762, 4.253904, 16.450624], [4.792124, 2.251257, 17.443084], [3.215954, 0.274539, 18.422136], [6.363384, 3.258472, 0.980071], [4.76471, 1.328664, 1.952383], [4.698775, 4.27093, 2.912573], [6.699652, 2.24585, 4.09877], [5.120723, 0.291734, 13.332841], [5.538219, 3.235459, 12.137481], [3.867536, 1.238035, 11.222658], [7.027377, 4.244964, 10.216771], [5.446487, 2.236949, 9.21729], [3.872402, 0.256782, 8.242079], [7.026594, 3.222051, 7.244718], [5.4403, 1.259275, 6.236842], [5.532253, 4.230301, 5.314901], [6.274153, 8.223844, 14.527249], [7.942785, 6.225924, 15.445764], [7.938835, 9.245206, 16.44076], [6.367178, 7.230595, 17.442584], [4.791734, 5.24281, 18.427348], [7.987951, 8.208588, 0.916661], [6.372975, 6.277456, 1.98876], [6.291575, 9.241246, 2.944779], [8.278214, 7.184268, 4.132001], [6.695836, 5.267852, 13.332562], [7.118642, 8.213279, 12.14151], [5.443068, 6.219866, 11.22545], [8.604628, 9.226638, 10.219039], [7.023208, 7.217076, 9.222588], [5.449138, 5.235827, 8.243557], [8.600037, 8.212997, 7.248421], [7.014827, 6.221106, 6.234559], [7.118716, 9.224751, 5.453139], [7.847457, 3.236896, 14.524225], [0.0648, 1.245714, 15.441852], [0.061129, 4.257132, 16.451751], [7.944687, 2.252818, 17.445981], [6.369426, 0.258777, 18.456969], [0.070852, 3.257492, 0.981482], [7.982428, 1.327777, 1.963087], [7.842937, 4.268204, 2.914484], [0.39954, 2.215145, 4.114008], [8.272689, 0.284143, 13.332992], [8.691298, 3.23032, 12.137765], [7.019716, 1.240455, 11.233733], [0.724038, 4.243587, 10.213006], [8.599042, 2.237165, 9.215302], [7.024039, 0.262359, 8.270958], [0.723837, 3.230234, 7.232045], [8.591816, 1.252022, 6.234663], [8.68366, 4.24401, 5.310135], [-0.026922, 8.220127, 14.533012], [1.643481, 6.223648, 15.426383], [1.638122, 9.239681, 16.455487], [0.070257, 7.230198, 17.450205], [7.937197, 5.243872, 18.428635], [1.646212, 8.232594, 0.990582], [0.06808, 6.257712, 1.991316], [-0.012922, 9.246623, 2.890499], [1.962072, 7.200303, 4.110005], [0.393529, 5.265989, 13.335007], [0.81732, 8.213524, 12.143495], [8.596557, 6.218262, 11.223367], [2.299564, 9.227501, 10.21815], [0.723084, 7.216076, 9.221564], [8.598718, 5.239282, 8.238675], [2.293005, 8.217933, 7.236032], [0.717995, 6.238885, 6.226723], [0.810443, 9.22729, 5.302015]]}, "relaxed_by_dft_angstrom": {"symbols": ["Mo", "Mo", "Mo", "Mo", "Mo", "Mo", "Mo", "Mo", "Mo", "Mo", "Mo", "Mo", "Mo", "Mo", "Mo", "Mo", "Mo", "Mo", "Mo", "Mo", "Mo", "Mo", "Mo", "Mo", "Mo", "Mo", "Mo", "Mo", "Mo", "Mo", "Mo", "Mo", "Mo", "Mo", "Mo", "Mo", "Mo", "Mo", "Mo", "Mo", "Mo", "Mo", "Mo", "Mo", "Mo", "Mo", "Mo", "Mo", "Mo", "Mo", "Mo", "Mo", "Mo", "Mo", "Mo", "Mo", "Mo", "Mo", "Mo", "Mo", "Mo", "Cd", "Mo", "Mo", "Mo", "Mo", "Mo", "Mo", "Mo", "Mo", "Mo", "Mo", "Mo", "Mo", "Mo", "Mo", "Mo", "Mo", "Mo", "Mo", "Mo", "Mo", "Mo", "Mo", "Mo", "Mo", "Mo", "Mo", "Mo", "Mo", "Mo", "Mo", "Mo", "Mo", "Mo", "Mo", "Mo", "Mo", "Mo", "Mo", "Mo", "Mo", "Mo", "Mo", "Mo", "Mo", "Mo", "Mo"], "cell": [[9.4533, 0.0, 0.0], [0.0, 9.964653, 0.0], [0.0, 0.0, 18.447028]], "positions": [[1.544348, 3.236186, 14.529485], [3.216904, 1.248871, 15.444856], [3.206257, 4.257924, 16.449404], [1.634683, 2.251073, 17.457366], [0.065961, 0.277015, 18.421144], [3.200629, 3.253779, 0.978855], [1.641668, 1.264776, 1.999272], [1.545623, 4.263793, 2.911269], [3.551448, 2.216649, 4.104667], [1.966865, 0.292333, 13.332279], [2.389339, 3.23617, 12.140666], [0.716993, 1.235281, 11.220978], [3.876987, 4.243008, 10.216571], [2.300947, 2.234419, 9.212719], [0.729545, 0.256381, 8.239394], [3.879359, 3.221978, 7.234177], [2.295601, 1.260556, 6.221556], [2.394118, 4.249575, 5.30165], [3.125345, 8.228677, 14.533065], [4.793763, 6.227735, 15.445655], [4.781336, 9.247493, 16.437253], [3.200408, 7.230146, 17.441613], [1.630229, 5.266098, 18.425652], [4.750718, 8.208277, 0.927144], [3.217291, 6.255745, 1.979887], [3.135891, 9.241147, 2.903311], [5.090293, 7.033302, 4.185856], [3.538271, 5.274243, 13.339122], [3.977037, 8.212549, 12.150324], [2.293238, 6.215566, 11.215121], [5.45591, 9.228205, 10.223666], [3.878826, 7.221338, 9.222074], [2.296058, 5.236081, 8.245605], [5.461204, 8.2145, 7.245468], [3.863515, 6.228935, 6.259034], [3.959232, 9.199234, 5.310878], [4.692642, 3.242448, 14.519487], [6.367318, 1.243646, 15.460867], [6.357531, 4.255339, 16.44505], [4.784727, 2.252484, 17.440286], [3.204121, 0.274556, 18.421917], [6.353108, 3.26411, 0.981093], [4.764571, 1.325588, 1.955752], [4.701, 4.280522, 2.913669], [6.70094, 2.215938, 4.097677], [5.118896, 0.296382, 13.331373], [5.539171, 3.237219, 12.135838], [3.867301, 1.234496, 11.22183], [7.031297, 4.241851, 10.215224], [5.452921, 2.233705, 9.215701], [3.876589, 0.255907, 8.240547], [7.033944, 3.223839, 7.241162], [5.438616, 1.257143, 6.235543], [5.539231, 4.222745, 5.310545], [6.27018, 8.225247, 14.522588], [7.94105, 6.228005, 15.447724], [7.930407, 9.24742, 16.438501], [6.359649, 7.229284, 17.439443], [4.785128, 5.244088, 18.425211], [7.970416, 8.211944, 0.925922], [6.373337, 6.287636, 1.983845], [6.298531, 9.247687, 2.953784], [8.273973, 7.182396, 4.143607], [6.693764, 5.266777, 13.331885], [7.126757, 8.213668, 12.146714], [5.44419, 6.217906, 11.222653], [8.609919, 9.222205, 10.221332], [7.02843, 7.215835, 9.222549], [5.450291, 5.234694, 8.24462], [8.608026, 8.215932, 7.244663], [7.011942, 6.219533, 6.24318], [7.135261, 9.229047, 5.44585], [7.841504, 3.238324, 14.519189], [0.067231, 1.248789, 15.443524], [0.054476, 4.256587, 16.452074], [7.938145, 2.25551, 17.443959], [6.358531, 0.260639, 18.45542], [0.06227, 3.253944, 0.98542], [7.977166, 1.311654, 1.952677], [7.831122, 4.262015, 2.916429], [0.395086, 2.23065, 4.115334], [8.272355, 0.290132, 13.332658], [8.693097, 3.228024, 12.136362], [7.019847, 1.237677, 11.233053], [0.727641, 4.242116, 10.213631], [8.60277, 2.233128, 9.214202], [7.031521, 0.261554, 8.270012], [0.729311, 3.229099, 7.228306], [8.594587, 1.252977, 6.223346], [8.682382, 4.24751, 5.305437], [-0.032987, 8.223939, 14.533587], [1.642816, 6.229336, 15.425502], [1.630719, 9.240079, 16.454505], [0.062569, 7.231602, 17.449789], [7.93234, 5.24698, 18.431015], [1.636865, 8.235563, 0.993367], [0.064959, 6.255532, 1.995065], [-0.035396, 9.238565, 2.905155], [1.976434, 7.19131, 4.112026], [0.388996, 5.259805, 13.333684], [0.825987, 8.210579, 12.150279], [8.597911, 6.214056, 11.222731], [2.305881, 9.224392, 10.223977], [0.72938, 7.214308, 9.224129], [8.600939, 5.237756, 8.239298], [2.297784, 8.217777, 7.236754], [0.721169, 6.240662, 6.228944], [0.837344, 9.229994, 5.29662]]}}, {"cell": "Σ5(310) tilt boundary with one Cd", "site": "in place of one Mo, 0.1 Å from site 3, 13 neighbours at 2.74–3.19 Å and the next at 3.97", "energy_from_the_grain_eV": -0.323, "k_mesh": [4, 3, 2], "energy_eV": -539777.9807312333, "stress_GPa": [[2.9329, 0.011, 0.035], [0.011, 1.4999, 0.0379], [0.035, 0.0379, -0.235]], "total_site_moment_bohr_magnetons": 0.0, "start_made_by": "relaxation in the learned potential PET-OMat", "start_angstrom": {"symbols": ["Mo", "Mo", "Mo", "Mo", "Mo", "Mo", "Mo", "Mo", "Mo", "Mo", "Mo", "Mo", "Mo", "Mo", "Mo", "Mo", "Mo", "Mo", "Mo", "Mo", "Mo", "Mo", "Mo", "Mo", "Mo", "Mo", "Mo", "Mo", "Mo", "Mo", "Mo", "Mo", "Mo", "Mo", "Mo", "Mo", "Mo", "Mo", "Mo", "Mo", "Mo", "Mo", "Cd", "Mo", "Mo", "Mo", "Mo", "Mo", "Mo", "Mo", "Mo", "Mo", "Mo", "Mo", "Mo", "Mo", "Mo", "Mo", "Mo", "Mo", "Mo", "Mo", "Mo", "Mo", "Mo", "Mo", "Mo", "Mo", "Mo", "Mo", "Mo", "Mo", "Mo", "Mo", "Mo", "Mo", "Mo", "Mo", "Mo", "Mo", "Mo", "Mo", "Mo", "Mo", "Mo", "Mo", "Mo", "Mo", "Mo", "Mo", "Mo", "Mo", "Mo", "Mo", "Mo", "Mo", "Mo", "Mo", "Mo", "Mo", "Mo", "Mo", "Mo", "Mo", "Mo", "Mo", "Mo", "Mo"], "cell": [[9.4533, 0.0, 0.0], [0.0, 9.964653, 0.0], [0.0, 0.0, 18.447028]], "positions": [[1.549345, 3.236868, 14.526744], [3.219468, 1.244403, 15.43818], [3.213768, 4.257036, 16.440449], [1.641201, 2.246139, 17.449119], [0.065302, 0.267997, 18.436471], [3.185451, 3.286002, 0.945657], [1.653198, 1.264615, 1.988408], [1.547085, 4.249085, 2.910455], [3.499169, 2.249385, 4.240354], [1.968379, 0.28445, 13.336651], [2.388192, 3.233208, 12.138725], [0.716069, 1.239926, 11.223118], [3.873594, 4.25007, 10.218429], [2.293383, 2.241013, 9.216661], [0.714532, 0.258161, 8.242647], [3.871868, 3.239284, 7.24876], [2.286664, 1.26691, 6.241267], [2.376553, 4.249075, 5.316834], [3.125904, 8.219179, 14.529706], [4.79313, 6.22438, 15.441448], [4.78877, 9.234968, 16.448198], [3.221229, 7.222441, 17.454775], [1.636022, 5.254454, 18.425307], [4.786072, 8.237107, 0.99464], [3.226549, 6.240927, 1.998089], [3.053201, 9.179285, 2.943405], [5.12049, 7.177997, 4.108587], [3.544602, 5.268253, 13.331108], [3.962539, 8.217112, 12.137102], [2.292408, 6.221729, 11.222371], [5.448842, 9.232098, 10.213479], [3.869647, 7.224465, 9.215298], [2.295039, 5.244038, 8.242704], [5.4497, 8.218342, 7.235889], [3.867655, 6.243637, 6.238979], [3.9585, 9.218749, 5.314044], [4.70315, 3.232536, 14.536604], [6.37026, 1.243965, 15.435791], [6.365861, 4.257497, 16.434856], [4.794995, 2.240727, 17.467302], [3.192135, 0.246881, 18.398433], [6.410224, 3.298565, 0.931042], [4.82343, 1.294827, 2.051753], [4.702641, 4.241906, 2.890696], [6.754195, 2.257482, 4.174816], [5.119003, 0.286055, 13.332198], [5.538938, 3.234683, 12.137444], [3.867695, 1.239996, 11.221125], [7.023008, 4.249723, 10.215181], [5.445397, 2.24156, 9.210865], [3.869534, 0.259806, 8.239674], [7.020287, 3.241366, 7.23693], [5.441223, 1.264091, 6.22759], [5.535852, 4.257907, 5.305878], [6.27509, 8.218291, 14.52783], [7.944146, 6.224543, 15.445598], [7.948234, 9.229695, 16.447405], [6.367509, 7.222242, 17.452526], [4.791609, 5.263311, 18.422075], [7.943363, 8.210707, 0.984015], [6.37072, 6.243641, 1.991253], [6.313952, 9.14714, 2.946739], [8.281644, 7.18336, 4.113116], [6.69506, 5.269157, 13.330151], [7.113397, 8.218053, 12.136364], [5.442752, 6.223784, 11.220753], [8.598751, 9.232675, 10.211538], [7.020148, 7.224811, 9.212688], [5.445748, 5.242269, 8.239544], [8.600328, 8.217533, 7.235558], [7.018705, 6.245234, 6.230121], [7.11654, 9.22803, 5.303913], [7.85164, 3.237582, 14.525227], [0.06814, 1.239784, 15.448277], [0.064494, 4.251123, 16.453179], [7.94976, 2.244412, 17.446987], [6.401583, 0.240433, 18.383606], [0.06868, 3.235924, 0.986646], [7.928606, 1.259668, 1.995645], [7.853349, 4.247171, 2.90681], [0.399754, 2.209263, 4.106892], [8.269483, 0.286597, 13.334771], [8.689688, 3.234542, 12.135576], [7.018074, 1.240568, 11.220582], [0.72118, 4.249344, 10.216486], [8.593677, 2.241649, 9.214559], [7.018831, 0.263561, 8.235439], [0.714542, 3.237026, 7.24516], [8.596915, 1.264283, 6.231403], [8.698031, 4.254122, 5.306604], [-0.029513, 8.214446, 14.515007], [1.642389, 6.22623, 15.444741], [1.63596, 9.232679, 16.453567], [0.068637, 7.237849, 17.449158], [7.94807, 5.248753, 18.422984], [1.637405, 8.218494, 0.988414], [0.070186, 6.245371, 1.993289], [-0.028811, 9.239587, 2.908921], [1.960556, 7.169049, 4.122829], [0.392827, 5.267887, 13.332283], [0.811697, 8.216369, 12.136335], [8.593628, 6.223459, 11.221367], [2.298061, 9.231652, 10.213295], [0.717889, 7.224725, 9.216964], [8.595369, 5.244072, 8.23861], [2.2951, 8.218448, 7.236241], [0.710963, 6.248862, 6.245629], [0.807887, 9.227, 5.305227]]}, "relaxed_by_dft_angstrom": {"symbols": ["Mo", "Mo", "Mo", "Mo", "Mo", "Mo", "Mo", "Mo", "Mo", "Mo", "Mo", "Mo", "Mo", "Mo", "Mo", "Mo", "Mo", "Mo", "Mo", "Mo", "Mo", "Mo", "Mo", "Mo", "Mo", "Mo", "Mo", "Mo", "Mo", "Mo", "Mo", "Mo", "Mo", "Mo", "Mo", "Mo", "Mo", "Mo", "Mo", "Mo", "Mo", "Mo", "Cd", "Mo", "Mo", "Mo", "Mo", "Mo", "Mo", "Mo", "Mo", "Mo", "Mo", "Mo", "Mo", "Mo", "Mo", "Mo", "Mo", "Mo", "Mo", "Mo", "Mo", "Mo", "Mo", "Mo", "Mo", "Mo", "Mo", "Mo", "Mo", "Mo", "Mo", "Mo", "Mo", "Mo", "Mo", "Mo", "Mo", "Mo", "Mo", "Mo", "Mo", "Mo", "Mo", "Mo", "Mo", "Mo", "Mo", "Mo", "Mo", "Mo", "Mo", "Mo", "Mo", "Mo", "Mo", "Mo", "Mo", "Mo", "Mo", "Mo", "Mo", "Mo", "Mo", "Mo", "Mo", "Mo"], "cell": [[9.4533, 0.0, 0.0], [0.0, 9.964653, 0.0], [0.0, 0.0, 18.447028]], "positions": [[1.54827, 3.240378, 14.526147], [3.220491, 1.244907, 15.43467], [3.213656, 4.254141, 16.437557], [1.636566, 2.248537, 17.443885], [0.068042, 0.27353, 18.438816], [3.175266, 3.290018, 0.947301], [1.674272, 1.272061, 1.989921], [1.542316, 4.247728, 2.914249], [3.501978, 2.229203, 4.243571], [1.964356, 0.280541, 13.336691], [2.388062, 3.232309, 12.140485], [0.712923, 1.238754, 11.224912], [3.873821, 4.247709, 10.219717], [2.29532, 2.239663, 9.215519], [0.715661, 0.259135, 8.244674], [3.875601, 3.23734, 7.246169], [2.275691, 1.264728, 6.240853], [2.383264, 4.242748, 5.313078], [3.126317, 8.215119, 14.529487], [4.794679, 6.223519, 15.443051], [4.78729, 9.233092, 16.444211], [3.223564, 7.222957, 17.456552], [1.634034, 5.25523, 18.422887], [4.782201, 8.247594, 0.996286], [3.229923, 6.239177, 2.002662], [3.074032, 9.191077, 2.946961], [5.126403, 7.170517, 4.111656], [3.543427, 5.267441, 13.328799], [3.961552, 8.219118, 12.13958], [2.290033, 6.220214, 11.221717], [5.449117, 9.230636, 10.213076], [3.869213, 7.223201, 9.214892], [2.29443, 5.241021, 8.240191], [5.45155, 8.216856, 7.237257], [3.866183, 6.24691, 6.241149], [3.954446, 9.209533, 5.312619], [4.700417, 3.232211, 14.537045], [6.370901, 1.2471, 15.431227], [6.363172, 4.257719, 16.431036], [4.797707, 2.237633, 17.471917], [3.18684, 0.248573, 18.395308], [6.401647, 3.304409, 0.934796], [4.836299, 1.299111, 2.034557], [4.71369, 4.225762, 2.890818], [6.754621, 2.246873, 4.177155], [5.116241, 0.282372, 13.331368], [5.539236, 3.2338, 12.138121], [3.865158, 1.236988, 11.220636], [7.022849, 4.248583, 10.217612], [5.446534, 2.241417, 9.209533], [3.87113, 0.261263, 8.236551], [7.022685, 3.242727, 7.238143], [5.432395, 1.260586, 6.218255], [5.529913, 4.263547, 5.307124], [6.271876, 8.218778, 14.527775], [7.944077, 6.225051, 15.447709], [7.945569, 9.229856, 16.446067], [6.368514, 7.219185, 17.453017], [4.79205, 5.267105, 18.424766], [7.945813, 8.21008, 0.986586], [6.371657, 6.249968, 1.989621], [6.317371, 9.152147, 2.954813], [8.275316, 7.189937, 4.112065], [6.693413, 5.270514, 13.328551], [7.114913, 8.222078, 12.141358], [5.440424, 6.223917, 11.221952], [8.597363, 9.232235, 10.213781], [7.020598, 7.225132, 9.214438], [5.447348, 5.243517, 8.240855], [8.601282, 8.215303, 7.238095], [7.017724, 6.245098, 6.232942], [7.117607, 9.234449, 5.306285], [7.848332, 3.240491, 14.525228], [0.071113, 1.240464, 15.450434], [0.060632, 4.253525, 16.450544], [7.951003, 2.244695, 17.442363], [6.411666, 0.240987, 18.380623], [0.065019, 3.236713, 0.984218], [7.926832, 1.261958, 1.999078], [7.851486, 4.251151, 2.912018], [0.394942, 2.202282, 4.10707], [8.265346, 0.290946, 13.336642], [8.689965, 3.23553, 12.13738], [7.014707, 1.239577, 11.219585], [0.720755, 4.249478, 10.219331], [8.595406, 2.242615, 9.216577], [7.018828, 0.264553, 8.234534], [0.71753, 3.241604, 7.245571], [8.592284, 1.267195, 6.238893], [8.705517, 4.247958, 5.303279], [-0.029912, 8.210705, 14.510362], [1.643838, 6.224849, 15.446748], [1.632112, 9.233849, 16.447411], [0.072003, 7.241128, 17.449398], [7.946137, 5.247334, 18.420757], [1.63867, 8.217746, 0.992967], [0.071939, 6.245523, 1.988608], [-0.021204, 9.236721, 2.90862], [1.959265, 7.176009, 4.119416], [0.391617, 5.272753, 13.330154], [0.811108, 8.215604, 12.139164], [8.590139, 6.222876, 11.220425], [2.297612, 9.230903, 10.211762], [0.71541, 7.223775, 9.217325], [8.595288, 5.244392, 8.238216], [2.294366, 8.217441, 7.237171], [0.712935, 6.247594, 6.240765], [0.802784, 9.226232, 5.306365]]}}, {"cell": "clean Σ5(210) tilt boundary", "k_mesh": [4, 5, 2], "energy_eV": -417259.3642981963, "stress_GPa": [[2.1112, -0.0, -0.0], [-0.0, 2.8849, 0.6803], [-0.0, 0.6803, 0.0646]], "total_site_moment_bohr_magnetons": 0.0, "start_made_by": "relaxation in the learned potential PET-OMat", "start_angstrom": {"symbols": ["Mo", "Mo", "Mo", "Mo", "Mo", "Mo", "Mo", "Mo", "Mo", "Mo", "Mo", "Mo", "Mo", "Mo", "Mo", "Mo", "Mo", "Mo", "Mo", "Mo", "Mo", "Mo", "Mo", "Mo", "Mo", "Mo", "Mo", "Mo", "Mo", "Mo", "Mo", "Mo", "Mo", "Mo", "Mo", "Mo", "Mo", "Mo", "Mo", "Mo", "Mo", "Mo", "Mo", "Mo", "Mo", "Mo", "Mo", "Mo", "Mo", "Mo", "Mo", "Mo", "Mo", "Mo", "Mo", "Mo", "Mo", "Mo", "Mo", "Mo", "Mo", "Mo", "Mo", "Mo", "Mo", "Mo", "Mo", "Mo", "Mo", "Mo", "Mo", "Mo", "Mo", "Mo", "Mo", "Mo", "Mo", "Mo", "Mo", "Mo", "Mo", "Mo", "Mo", "Mo"], "cell": [[9.4533, 0.0, 0.0], [0.0, 7.046074, -0.0], [0.0, -3.053299, 20.233088]], "positions": [[2.997783, 3.640136, 15.778866], [1.420515, 1.489416, 16.31053], [2.972782, -0.55738, 17.06934], [1.408091, 4.330616, 17.81642], [2.986838, 2.212335, 18.487894], [1.411616, 0.116367, 19.184777], [2.984653, -1.9943, 19.892651], [1.409103, 5.977842, 0.371061], [2.987166, 3.867176, 1.078935], [1.411288, 1.771207, 1.775817], [2.983641, -0.347074, 2.447291], [1.397232, 4.540922, 3.194372], [2.996065, 2.494126, 3.953182], [1.422233, 0.343406, 4.484846], [1.345103, -1.209489, 15.034734], [1.476311, 3.193314, 13.77445], [9.368434, 0.974636, 13.608447], [1.586668, -1.137845, 12.573951], [9.403434, 3.758377, 11.776877], [1.529087, 1.619054, 11.233586], [9.423526, -0.430827, 10.546249], [1.545776, 4.414369, 9.717463], [9.406837, 2.364488, 9.030125], [1.525684, 0.225165, 8.486834], [0.011118, 5.121387, 7.689761], [1.490684, 3.008906, 6.655264], [9.354061, 0.790228, 6.489261], [2.920653, 5.193031, 5.228978], [6.148883, 3.640136, 15.778866], [4.571615, 1.489416, 16.31053], [6.123882, -0.55738, 17.06934], [4.559191, 4.330616, 17.81642], [6.137938, 2.212335, 18.487894], [4.562716, 0.116367, 19.184777], [6.135753, -1.9943, 19.892651], [4.560203, 5.977842, 0.371061], [6.138266, 3.867176, 1.078935], [4.562388, 1.771207, 1.775817], [6.134741, -0.347074, 2.447291], [4.548332, 4.540922, 3.194372], [6.147165, 2.494126, 3.953182], [4.573333, 0.343406, 4.484846], [4.496203, -1.209489, 15.034734], [4.627411, 3.193314, 13.77445], [3.066234, 0.974636, 13.608447], [4.737768, -1.137845, 12.573951], [3.101234, 3.758377, 11.776877], [4.680187, 1.619054, 11.233586], [3.121326, -0.430827, 10.546249], [4.696876, 4.414369, 9.717463], [3.104637, 2.364488, 9.030125], [4.676784, 0.225165, 8.486834], [3.162218, 5.121387, 7.689761], [4.641784, 3.008906, 6.655264], [3.051861, 0.790228, 6.489261], [6.071753, 5.193031, 5.228978], [9.299983, 3.640136, 15.778866], [7.722715, 1.489416, 16.31053], [9.274982, -0.55738, 17.06934], [7.710291, 4.330616, 17.81642], [9.289038, 2.212335, 18.487894], [7.713816, 0.116367, 19.184777], [9.286853, -1.9943, 19.892651], [7.711303, 5.977842, 0.371061], [9.289366, 3.867176, 1.078935], [7.713488, 1.771207, 1.775817], [9.285841, -0.347074, 2.447291], [7.699432, 4.540922, 3.194372], [9.298265, 2.494126, 3.953182], [7.724433, 0.343406, 4.484846], [7.647303, -1.209489, 15.034734], [7.778511, 3.193314, 13.77445], [6.217334, 0.974636, 13.608447], [7.888868, -1.137845, 12.573951], [6.252334, 3.758377, 11.776877], [7.831287, 1.619054, 11.233586], [6.272426, -0.430827, 10.546249], [7.847976, 4.414369, 9.717463], [6.255737, 2.364488, 9.030125], [7.827884, 0.225165, 8.486834], [6.313318, 5.121387, 7.689761], [7.792884, 3.008906, 6.655264], [6.202961, 0.790228, 6.489261], [9.222853, 5.193031, 5.228978]]}, "relaxed_by_dft_angstrom": {"symbols": ["Mo", "Mo", "Mo", "Mo", "Mo", "Mo", "Mo", "Mo", "Mo", "Mo", "Mo", "Mo", "Mo", "Mo", "Mo", "Mo", "Mo", "Mo", "Mo", "Mo", "Mo", "Mo", "Mo", "Mo", "Mo", "Mo", "Mo", "Mo", "Mo", "Mo", "Mo", "Mo", "Mo", "Mo", "Mo", "Mo", "Mo", "Mo", "Mo", "Mo", "Mo", "Mo", "Mo", "Mo", "Mo", "Mo", "Mo", "Mo", "Mo", "Mo", "Mo", "Mo", "Mo", "Mo", "Mo", "Mo", "Mo", "Mo", "Mo", "Mo", "Mo", "Mo", "Mo", "Mo", "Mo", "Mo", "Mo", "Mo", "Mo", "Mo", "Mo", "Mo", "Mo", "Mo", "Mo", "Mo", "Mo", "Mo", "Mo", "Mo", "Mo", "Mo", "Mo", "Mo"], "cell": [[9.4533, 0.0, 0.0], [0.0, 7.046074, 0.0], [0.0, -3.053299, 20.233088]], "positions": [[2.954539, 3.603822, 15.80185], [1.395892, 1.450351, 16.31299], [2.915157, -0.58458, 17.067866], [1.364966, 4.325785, 17.814678], [2.950247, 2.198098, 18.488725], [1.375812, 0.106427, 19.184645], [2.944017, -1.994581, 19.902513], [1.368467, 5.978123, 0.361198], [2.951362, 3.877115, 1.079066], [1.374697, 1.785444, 1.774987], [2.940516, -0.342243, 2.449033], [1.339607, 4.568123, 3.195846], [2.971442, 2.533191, 3.950722], [1.378989, 0.37972, 4.461862], [1.226199, -1.214053, 15.004457], [1.498674, 3.257589, 13.785637], [9.393061, 1.011698, 13.588055], [1.709827, -1.13447, 12.574357], [9.481789, 3.753177, 11.771745], [1.596245, 1.622353, 11.228971], [9.508416, -0.436899, 10.548384], [1.630666, 4.420441, 9.715327], [9.473995, 2.361189, 9.034741], [1.604039, 0.230365, 8.491966], [0.134277, 5.118012, 7.689355], [1.515311, 2.971844, 6.675657], [9.376424, 0.725953, 6.478075], [2.801749, 5.197595, 5.259254], [6.105639, 3.603822, 15.80185], [4.546992, 1.450351, 16.31299], [6.066257, -0.58458, 17.067866], [4.516066, 4.325785, 17.814678], [6.101347, 2.198098, 18.488725], [4.526912, 0.106427, 19.184645], [6.095117, -1.994581, 19.902513], [4.519567, 5.978123, 0.361198], [6.102462, 3.877115, 1.079066], [4.525797, 1.785444, 1.774987], [6.091616, -0.342243, 2.449033], [4.490707, 4.568123, 3.195846], [6.122542, 2.533191, 3.950722], [4.530089, 0.37972, 4.461862], [4.377299, -1.214053, 15.004457], [4.649774, 3.257589, 13.785637], [3.090861, 1.011698, 13.588055], [4.860927, -1.13447, 12.574357], [3.179589, 3.753177, 11.771745], [4.747345, 1.622353, 11.228971], [3.206216, -0.436899, 10.548384], [4.781766, 4.420441, 9.715327], [3.171795, 2.361189, 9.034741], [4.755139, 0.230365, 8.491966], [3.285377, 5.118012, 7.689355], [4.666411, 2.971844, 6.675657], [3.074224, 0.725953, 6.478075], [5.952849, 5.197595, 5.259254], [9.256739, 3.603822, 15.80185], [7.698092, 1.450351, 16.31299], [9.217357, -0.58458, 17.067866], [7.667166, 4.325785, 17.814678], [9.252447, 2.198098, 18.488725], [7.678012, 0.106427, 19.184645], [9.246217, -1.994581, 19.902513], [7.670667, 5.978123, 0.361198], [9.253562, 3.877115, 1.079066], [7.676897, 1.785444, 1.774987], [9.242716, -0.342243, 2.449033], [7.641807, 4.568123, 3.195846], [9.273642, 2.533191, 3.950722], [7.681189, 0.37972, 4.461862], [7.528399, -1.214053, 15.004457], [7.800874, 3.257589, 13.785637], [6.241961, 1.011698, 13.588055], [8.012027, -1.13447, 12.574357], [6.330689, 3.753177, 11.771745], [7.898445, 1.622353, 11.228971], [6.357316, -0.436899, 10.548384], [7.932866, 4.420441, 9.715327], [6.322895, 2.361189, 9.034741], [7.906239, 0.230365, 8.491966], [6.436477, 5.118012, 7.689355], [7.817511, 2.971844, 6.675657], [6.225324, 0.725953, 6.478075], [9.103949, 5.197595, 5.259254]]}}, {"cell": "Σ5(210) tilt boundary with one Cd", "site": "in place of one Mo, 0.2 Å from site 2, 16 neighbours at 2.89–3.65 Å and the next at 4.50", "energy_from_the_grain_eV": -1.152, "k_mesh": [4, 5, 2], "energy_eV": -420559.4608752143, "stress_GPa": [[1.6479, -0.0199, 0.3181], [-0.0199, 2.0876, 0.7305], [0.3181, 0.7305, -1.027]], "total_site_moment_bohr_magnetons": 0.0, "start_made_by": "relaxation in the learned potential PET-OMat", "start_angstrom": {"symbols": ["Mo", "Mo", "Mo", "Mo", "Mo", "Mo", "Mo", "Mo", "Mo", "Mo", "Mo", "Mo", "Mo", "Mo", "Mo", "Mo", "Mo", "Mo", "Mo", "Mo", "Mo", "Mo", "Mo", "Mo", "Mo", "Mo", "Mo", "Mo", "Mo", "Mo", "Mo", "Mo", "Mo", "Mo", "Mo", "Mo", "Mo", "Mo", "Mo", "Mo", "Mo", "Mo", "Mo", "Mo", "Mo", "Mo", "Mo", "Mo", "Mo", "Mo", "Mo", "Mo", "Mo", "Cd", "Mo", "Mo", "Mo", "Mo", "Mo", "Mo", "Mo", "Mo", "Mo", "Mo", "Mo", "Mo", "Mo", "Mo", "Mo", "Mo", "Mo", "Mo", "Mo", "Mo", "Mo", "Mo", "Mo", "Mo", "Mo", "Mo", "Mo", "Mo", "Mo", "Mo"], "cell": [[9.4533, 0.0, 0.0], [0.0, 7.046074, 0.0], [0.0, -3.053299, 20.233088]], "positions": [[2.990438, 3.613663, 15.807086], [1.433237, 1.461114, 16.317683], [2.975894, -0.572689, 17.071766], [1.414071, 4.336945, 17.816869], [2.996604, 2.209604, 18.486324], [1.421713, 0.118253, 19.181234], [2.993263, -1.982178, 19.899696], [1.417553, 5.994081, 0.352284], [2.998002, 3.890305, 1.063295], [1.421014, 1.800117, 1.767942], [2.988258, -0.336582, 2.436548], [1.39761, 4.588041, 3.169856], [2.983443, 2.53285, 3.900336], [1.411415, 0.403592, 4.457351], [1.341517, -1.214533, 15.02088], [1.478679, 3.256097, 13.799487], [9.360389, 1.009485, 13.630973], [1.579439, -1.140307, 12.589883], [9.414081, 3.743114, 11.787595], [1.52303, 1.615637, 11.250688], [9.420614, -0.448059, 10.565299], [1.541614, 4.411132, 9.745102], [9.402857, 2.35295, 9.053027], [1.531815, 0.220853, 8.516478], [0.005617, 5.097017, 7.685433], [1.513334, 2.95188, 6.748073], [9.358093, 0.699133, 6.490343], [2.842226, 5.22051, 5.249145], [6.141156, 3.613663, 15.807086], [4.584473, 1.460492, 16.316326], [6.126938, -0.572689, 17.071766], [4.565924, 4.335109, 17.817086], [6.148349, 2.209604, 18.486324], [4.573267, 0.118445, 19.180417], [6.143572, -1.982178, 19.899696], [4.568417, 5.988595, 0.356771], [6.148532, 3.890305, 1.063295], [4.572476, 1.795657, 1.763615], [6.14359, -0.336582, 2.436548], [4.551416, 4.583627, 3.17774], [6.185503, 2.53285, 3.900336], [4.565797, 0.379595, 4.440181], [4.490073, -1.210837, 15.020741], [4.631443, 3.262201, 13.801958], [3.057671, 1.010071, 13.6062], [4.732267, -1.146497, 12.587378], [3.108877, 3.742833, 11.794277], [4.676207, 1.611349, 11.263169], [3.113806, -0.443539, 10.583734], [4.693964, 4.411106, 9.76429], [3.091311, 2.339623, 9.059049], [4.687431, 0.216711, 8.540701], [3.119163, 5.13156, 7.749657], [4.633739, 3.024314, 6.468278], [3.035951, 0.593412, 6.489462], [6.137921, 5.22051, 5.249145], [9.292447, 3.614036, 15.807109], [7.735709, 1.461114, 16.317683], [9.278066, -0.5711, 17.067582], [7.717777, 4.336945, 17.816869], [9.299126, 2.208667, 18.487737], [7.724821, 0.118253, 19.181234], [9.295067, -1.981657, 19.895442], [7.719282, 5.994081, 0.352284], [9.299917, 3.890782, 1.074321], [7.723938, 1.800117, 1.767942], [9.292574, -0.325335, 2.442739], [7.705223, 4.588041, 3.169856], [9.311123, 2.556166, 3.955301], [7.720179, 0.403592, 4.457351], [7.638629, -1.214533, 15.02088], [7.784208, 3.256097, 13.799487], [6.209807, 1.010071, 13.6062], [7.885095, -1.140307, 12.589883], [6.265985, 3.742833, 11.794277], [7.829384, 1.615637, 11.250688], [6.274122, -0.443539, 10.583734], [7.846314, 4.411132, 9.745102], [6.261103, 2.339623, 9.059049], [7.843047, 0.220853, 8.516478], [6.345371, 5.13156, 7.749657], [7.754145, 2.95188, 6.748073], [6.226936, 0.593412, 6.489462], [9.216723, 5.194695, 5.2555]]}, "relaxed_by_dft_angstrom": {"symbols": ["Mo", "Mo", "Mo", "Mo", "Mo", "Mo", "Mo", "Mo", "Mo", "Mo", "Mo", "Mo", "Mo", "Mo", "Mo", "Mo", "Mo", "Mo", "Mo", "Mo", "Mo", "Mo", "Mo", "Mo", "Mo", "Mo", "Mo", "Mo", "Mo", "Mo", "Mo", "Mo", "Mo", "Mo", "Mo", "Mo", "Mo", "Mo", "Mo", "Mo", "Mo", "Mo", "Mo", "Mo", "Mo", "Mo", "Mo", "Mo", "Mo", "Mo", "Mo", "Mo", "Mo", "Cd", "Mo", "Mo", "Mo", "Mo", "Mo", "Mo", "Mo", "Mo", "Mo", "Mo", "Mo", "Mo", "Mo", "Mo", "Mo", "Mo", "Mo", "Mo", "Mo", "Mo", "Mo", "Mo", "Mo", "Mo", "Mo", "Mo", "Mo", "Mo", "Mo", "Mo"], "cell": [[9.4533, 0.0, 0.0], [0.0, 7.046074, 0.0], [0.0, -3.053299, 20.233088]], "positions": [[2.951504, 3.629646, 15.798245], [1.390717, 1.47547, 16.31741], [2.914147, -0.561846, 17.068232], [1.362, 4.345554, 17.813344], [2.949349, 2.219887, 18.484404], [1.377534, 0.125617, 19.182465], [2.948684, -1.979171, 19.898197], [1.374558, 5.997625, 0.354177], [2.956531, 3.89306, 1.061992], [1.383713, 1.803018, 1.770023], [2.957274, -0.338004, 2.443248], [1.360796, 4.592643, 3.183565], [2.953864, 2.536233, 3.911611], [1.393057, 0.385692, 4.457712], [1.231353, -1.204714, 15.021391], [1.486837, 3.239731, 13.795511], [9.390514, 0.993884, 13.631727], [1.715866, -1.153196, 12.601463], [9.479871, 3.730939, 11.78502], [1.586344, 1.600666, 11.258767], [9.505189, -0.459632, 10.569744], [1.618621, 4.405996, 9.755667], [9.467885, 2.340901, 9.049192], [1.581659, 0.211959, 8.521372], [0.10278, 5.090115, 7.700701], [1.550678, 2.961656, 6.780391], [9.392546, 0.709858, 6.487718], [2.814763, 5.192817, 5.265978], [6.102202, 3.628718, 15.796856], [4.541387, 1.472652, 16.313853], [6.065565, -0.560875, 17.066838], [4.51405, 4.344305, 17.814073], [6.100698, 2.219906, 18.481538], [4.527223, 0.127225, 19.179609], [6.098013, -1.97694, 19.893043], [4.523821, 5.99701, 0.357443], [6.10847, 3.896753, 1.058412], [4.534332, 1.799201, 1.759351], [6.108713, -0.328264, 2.433747], [4.50779, 4.580509, 3.186693], [6.171123, 2.543737, 3.895847], [4.551132, 0.401476, 4.449479], [4.382953, -1.202775, 15.019818], [4.641952, 3.239812, 13.798232], [3.090567, 1.004838, 13.636747], [4.865752, -1.157118, 12.591622], [3.172338, 3.733671, 11.798052], [4.741355, 1.595188, 11.263731], [3.202032, -0.449468, 10.587617], [4.771331, 4.392979, 9.747535], [3.14714, 2.321279, 9.063486], [4.738869, 0.220078, 8.512872], [3.191732, 5.142439, 7.775018], [4.656337, 3.017576, 6.477435], [3.037134, 0.616494, 6.477817], [6.075755, 5.249707, 5.242488], [9.251839, 3.630338, 15.800055], [7.693923, 1.473692, 16.319206], [9.216962, -0.558893, 17.06601], [7.666402, 4.345931, 17.811428], [9.252755, 2.219505, 18.485566], [7.679686, 0.126815, 19.177931], [9.251665, -1.976427, 19.892842], [7.674871, 6.00101, 0.347758], [9.258446, 3.896491, 1.07048], [7.68427, 1.808041, 1.756844], [9.260959, -0.325658, 2.440736], [7.663716, 4.594526, 3.15618], [9.297569, 2.573018, 3.953548], [7.717223, 0.421058, 4.439463], [7.534661, -1.205073, 15.019753], [7.7939, 3.235208, 13.791646], [6.235791, 0.994936, 13.612577], [8.015741, -1.157636, 12.600944], [6.326989, 3.730505, 11.789259], [7.891385, 1.592662, 11.245979], [6.360021, -0.457959, 10.577423], [7.927564, 4.395859, 9.753323], [6.335358, 2.324508, 9.051549], [7.901347, 0.18731, 8.506715], [6.43191, 5.092877, 7.734517], [7.796122, 2.952261, 6.764869], [6.278427, 0.606799, 6.474284], [9.113266, 5.19623, 5.26842]]}}, {"cell": "Σ5(210) tilt boundary with one Cd", "site": "in place of one Mo, 0.2 Å from site 3, 12 neighbours at 2.63–3.30 Å and the next at 3.75", "energy_from_the_grain_eV": -1.138, "k_mesh": [4, 5, 2], "energy_eV": -420559.43314619275, "stress_GPa": [[1.5431, 0.0357, 0.4554], [0.0357, 2.1708, 0.3915], [0.4554, 0.3915, -1.4378]], "total_site_moment_bohr_magnetons": 0.0, "start_made_by": "relaxation in the learned potential PET-OMat", "start_angstrom": {"symbols": ["Mo", "Mo", "Mo", "Mo", "Mo", "Mo", "Mo", "Mo", "Mo", "Mo", "Mo", "Mo", "Mo", "Mo", "Mo", "Mo", "Mo", "Mo", "Mo", "Mo", "Mo", "Mo", "Mo", "Mo", "Mo", "Mo", "Mo", "Mo", "Mo", "Mo", "Mo", "Mo", "Mo", "Mo", "Mo", "Mo", "Mo", "Mo", "Mo", "Mo", "Mo", "Mo", "Mo", "Mo", "Mo", "Mo", "Mo", "Mo", "Mo", "Mo", "Mo", "Mo", "Mo", "Mo", "Mo", "Cd", "Mo", "Mo", "Mo", "Mo", "Mo", "Mo", "Mo", "Mo", "Mo", "Mo", "Mo", "Mo", "Mo", "Mo", "Mo", "Mo", "Mo", "Mo", "Mo", "Mo", "Mo", "Mo", "Mo", "Mo", "Mo", "Mo", "Mo", "Mo"], "cell": [[9.4533, 0.0, 0.0], [0.0, 7.046074, 0.0], [0.0, -3.053299, 20.233088]], "positions": [[2.975474, 3.614433, 15.804194], [1.417949, 1.458683, 16.308314], [2.951015, -0.572001, 17.06464], [1.396892, 4.333587, 17.809593], [2.981908, 2.208185, 18.483441], [1.408062, 0.115734, 19.165123], [2.978212, -1.980409, 19.89006], [1.40362, 5.996036, 0.34819], [2.977896, 3.885664, 1.058994], [1.409382, 1.799561, 1.764763], [2.976411, -0.321799, 2.433495], [1.389053, 4.590696, 3.162449], [3.006196, 2.548367, 3.946377], [1.40845, 0.412971, 4.458829], [1.294202, -1.219276, 15.010341], [1.48728, 3.243634, 13.792848], [9.372426, 0.993468, 13.597212], [1.628955, -1.150072, 12.577595], [9.44659, 3.735606, 11.793774], [1.547824, 1.605154, 11.24006], [9.451018, -0.451718, 10.557114], [1.568472, 4.402449, 9.726611], [9.427164, 2.337512, 9.054754], [1.556062, 0.20579, 8.490944], [0.028225, 5.093099, 7.682972], [1.491385, 2.983967, 6.707594], [9.359544, 0.717939, 6.485372], [2.829154, 5.219086, 5.223672], [6.126219, 3.614861, 15.798872], [4.568988, 1.459756, 16.314866], [6.103978, -0.57311, 17.06497], [4.548184, 4.336577, 17.808006], [6.132747, 2.211857, 18.479984], [4.560093, 0.118121, 19.176253], [6.128743, -1.98798, 19.901727], [4.55452, 5.995328, 0.343159], [6.135103, 3.89142, 1.052186], [4.56324, 1.793899, 1.760288], [6.129797, -0.341223, 2.4521], [4.509878, 4.574254, 3.119661], [6.152615, 2.54417, 3.903886], [4.549568, 0.408831, 4.445289], [4.445862, -1.216908, 15.015959], [4.630062, 3.239141, 13.800905], [3.067024, 0.992218, 13.593194], [4.767453, -1.153492, 12.585052], [3.1264, 3.736708, 11.793658], [4.696652, 1.608199, 11.253665], [3.145825, -0.45119, 10.558419], [4.718389, 4.412615, 9.759318], [3.120073, 2.337258, 9.055592], [4.70795, 0.219594, 8.507628], [3.197267, 5.093871, 7.692304], [4.631404, 2.940367, 6.767704], [3.071217, 0.717274, 6.485452], [6.054149, 5.122495, 5.312781], [9.277553, 3.614963, 15.803325], [7.72054, 1.459784, 16.313796], [9.256486, -0.571889, 17.062529], [7.699064, 4.336776, 17.806942], [9.283663, 2.208177, 18.482827], [7.709369, 0.118025, 19.175297], [9.279317, -1.980322, 19.889195], [7.705375, 5.995401, 0.341813], [9.293186, 3.885512, 1.058545], [7.708403, 1.793423, 1.759261], [9.283188, -0.321407, 2.431998], [7.720282, 4.573123, 3.114469], [9.301915, 2.547868, 3.945039], [7.721685, 0.410353, 4.44546], [7.590002, -1.216395, 15.012776], [7.794399, 3.239623, 13.800706], [6.218718, 1.005005, 13.685002], [7.946975, -1.152919, 12.582542], [6.28632, 3.739362, 11.813401], [7.853385, 1.608231, 11.253858], [6.299019, -0.435991, 10.6054], [7.873023, 4.411363, 9.758903], [6.274308, 2.330913, 9.089209], [7.857192, 0.217872, 8.507543], [6.33676, 5.146532, 7.920015], [7.808121, 2.94397, 6.766057], [6.213762, 0.794949, 6.4759], [9.256981, 5.220875, 5.213738]]}, "relaxed_by_dft_angstrom": {"symbols": ["Mo", "Mo", "Mo", "Mo", "Mo", "Mo", "Mo", "Mo", "Mo", "Mo", "Mo", "Mo", "Mo", "Mo", "Mo", "Mo", "Mo", "Mo", "Mo", "Mo", "Mo", "Mo", "Mo", "Mo", "Mo", "Mo", "Mo", "Mo", "Mo", "Mo", "Mo", "Mo", "Mo", "Mo", "Mo", "Mo", "Mo", "Mo", "Mo", "Mo", "Mo", "Mo", "Mo", "Mo", "Mo", "Mo", "Mo", "Mo", "Mo", "Mo", "Mo", "Mo", "Mo", "Mo", "Mo", "Cd", "Mo", "Mo", "Mo", "Mo", "Mo", "Mo", "Mo", "Mo", "Mo", "Mo", "Mo", "Mo", "Mo", "Mo", "Mo", "Mo", "Mo", "Mo", "Mo", "Mo", "Mo", "Mo", "Mo", "Mo", "Mo", "Mo", "Mo", "Mo"], "cell": [[9.4533, 0.0, 0.0], [0.0, 7.046074, 0.0], [0.0, -3.053299, 20.233088]], "positions": [[2.944773, 3.634208, 15.796988], [1.383821, 1.47921, 16.308743], [2.913507, -0.556664, 17.055354], [1.359249, 4.344599, 17.802455], [2.945975, 2.22036, 18.482606], [1.37739, 0.12567, 19.163439], [2.946251, -1.970742, 19.88384], [1.373044, 6.005866, 0.339936], [2.949715, 3.8906, 1.05767], [1.384299, 1.80119, 1.76311], [2.954426, -0.31806, 2.435229], [1.373582, 4.591772, 3.149656], [2.986532, 2.553423, 3.951626], [1.400552, 0.409394, 4.450106], [1.220372, -1.206603, 15.007144], [1.495338, 3.220358, 13.780158], [9.376165, 0.967141, 13.587341], [1.712779, -1.172708, 12.580444], [9.490355, 3.723295, 11.785942], [1.593864, 1.580043, 11.241413], [9.512471, -0.461968, 10.547434], [1.61705, 4.386072, 9.738522], [9.472216, 2.324182, 9.046263], [1.593111, 0.189758, 8.480404], [0.077045, 5.08742, 7.668877], [1.525668, 2.982812, 6.728904], [9.376538, 0.738303, 6.484736], [2.784863, 5.235558, 5.240642], [6.096554, 3.664361, 15.786412], [4.534632, 1.491384, 16.318176], [6.062543, -0.546469, 17.042752], [4.509996, 4.350529, 17.800748], [6.094044, 2.23238, 18.47351], [4.527009, 0.129353, 19.172669], [6.097093, -1.974179, 19.893637], [4.522041, 6.00377, 0.34302], [6.104267, 3.899634, 1.040532], [4.538291, 1.792839, 1.761061], [6.11054, -0.345368, 2.451176], [4.491377, 4.567735, 3.124065], [6.126043, 2.53499, 3.879141], [4.55462, 0.380459, 4.455872], [4.348584, -1.218456, 14.996763], [4.640102, 3.199731, 13.794272], [3.080563, 0.973602, 13.590419], [4.864227, -1.183064, 12.587914], [3.173498, 3.723405, 11.789146], [4.742108, 1.577266, 11.257172], [3.201417, -0.459774, 10.558413], [4.770801, 4.400235, 9.759922], [3.167991, 2.319126, 9.054189], [4.751131, 0.200891, 8.489204], [3.218831, 5.094759, 7.716961], [4.668039, 2.973552, 6.796208], [3.096327, 0.760824, 6.473574], [6.08519, 5.124902, 5.292202], [9.24485, 3.640933, 15.787861], [7.68384, 1.493554, 16.323323], [9.211625, -0.551302, 17.056362], [7.661635, 4.351064, 17.801097], [9.248518, 2.223661, 18.481124], [7.67298, 0.130585, 19.169176], [9.249111, -1.967764, 19.880317], [7.673505, 6.005451, 0.336301], [9.26075, 3.891697, 1.058026], [7.680517, 1.791154, 1.753322], [9.264437, -0.315084, 2.422563], [7.699137, 4.562713, 3.096047], [9.286461, 2.537671, 3.94091], [7.719277, 0.377929, 4.446948], [7.546743, -1.214867, 15.009322], [7.798365, 3.180457, 13.794211], [6.213782, 0.933834, 13.990101], [8.032218, -1.184932, 12.568686], [6.332845, 3.70384, 11.810438], [7.905285, 1.570659, 11.256021], [6.357205, -0.44936, 10.614386], [7.91986, 4.393347, 9.759215], [6.316977, 2.326646, 9.093053], [7.883467, 0.196318, 8.499976], [6.361229, 5.160869, 7.909944], [7.845568, 2.988859, 6.798615], [6.233265, 0.904577, 6.45783], [9.258949, 5.219016, 5.184461]]}}, {"cell": "Σ5(210) tilt boundary with one Cd", "site": "in place of one Mo, 0.2 Å from site 7, 14 neighbours at 2.78–3.38 Å and the next at 4.10", "energy_from_the_grain_eV": -1.009, "k_mesh": [4, 5, 2], "energy_eV": -420559.3255170435, "stress_GPa": [[1.8739, 0.1113, 0.0831], [0.1113, 1.9456, 0.3631], [0.0831, 0.3631, -0.706]], "total_site_moment_bohr_magnetons": 0.0, "start_made_by": "relaxation in the learned potential PET-OMat", "start_angstrom": {"symbols": ["Mo", "Mo", "Mo", "Mo", "Mo", "Mo", "Mo", "Mo", "Mo", "Mo", "Mo", "Mo", "Cd", "Mo", "Mo", "Mo", "Mo", "Mo", "Mo", "Mo", "Mo", "Mo", "Mo", "Mo", "Mo", "Mo", "Mo", "Mo", "Mo", "Mo", "Mo", "Mo", "Mo", "Mo", "Mo", "Mo", "Mo", "Mo", "Mo", "Mo", "Mo", "Mo", "Mo", "Mo", "Mo", "Mo", "Mo", "Mo", "Mo", "Mo", "Mo", "Mo", "Mo", "Mo", "Mo", "Mo", "Mo", "Mo", "Mo", "Mo", "Mo", "Mo", "Mo", "Mo", "Mo", "Mo", "Mo", "Mo", "Mo", "Mo", "Mo", "Mo", "Mo", "Mo", "Mo", "Mo", "Mo", "Mo", "Mo", "Mo", "Mo", "Mo", "Mo", "Mo"], "cell": [[9.4533, 0.0, 0.0], [0.0, 7.046074, 0.0], [0.0, -3.053299, 20.233088]], "positions": [[2.956578, 3.595119, 15.810184], [1.396685, 1.442139, 16.308157], [2.916757, -0.593158, 17.067568], [1.369577, 4.318836, 17.815124], [2.953776, 2.181761, 18.492056], [1.378111, 0.094864, 19.175978], [2.947664, -2.005167, 19.895997], [1.370944, 5.968009, 0.342445], [2.954134, 3.860953, 1.074038], [1.371384, 1.760742, 1.765635], [2.945082, -0.351107, 2.426755], [1.319586, 4.583304, 3.140456], [2.977837, 2.579406, 4.226749], [1.361951, 0.289131, 4.464926], [1.225962, -1.212739, 15.006811], [1.500909, 3.272533, 13.793609], [9.394391, 1.027366, 13.591743], [1.707702, -1.11465, 12.585763], [9.481525, 3.772703, 11.783327], [1.594238, 1.640479, 11.242151], [9.504923, -0.414431, 10.557538], [1.628698, 4.44785, 9.745438], [9.471177, 2.379457, 9.046964], [1.607007, 0.248625, 8.504218], [0.127041, 5.148245, 7.708903], [1.508991, 3.047036, 6.827874], [9.39667, 0.751574, 6.47156], [2.817, 5.233244, 5.226702], [6.109224, 3.599194, 15.807079], [4.55028, 1.441581, 16.307731], [6.068658, -0.596838, 17.071686], [4.517519, 4.319059, 17.814075], [6.1051, 2.187086, 18.480692], [4.532655, 0.094665, 19.175018], [6.09816, -2.009694, 19.901974], [4.525809, 5.968526, 0.341004], [6.108495, 3.86156, 1.059573], [4.539661, 1.761599, 1.764353], [6.106303, -0.366969, 2.440929], [4.526921, 4.586268, 3.133507], [6.122723, 2.495813, 3.907944], [4.56227, 0.290096, 4.465193], [4.37509, -1.213315, 15.003614], [4.653208, 3.270632, 13.792748], [3.093062, 1.026116, 13.600156], [4.865063, -1.115668, 12.582012], [3.180852, 3.774551, 11.789858], [4.749002, 1.639778, 11.238541], [3.206137, -0.419896, 10.56278], [4.780341, 4.446407, 9.737248], [3.171855, 2.376134, 9.069815], [4.75023, 0.243406, 8.498932], [3.272963, 5.133672, 7.707836], [4.687046, 3.034822, 6.813026], [3.075111, 0.709272, 6.494221], [5.966371, 5.154888, 5.236503], [9.257299, 3.598969, 15.80761], [7.700372, 1.43955, 16.306112], [9.2179, -0.596879, 17.07312], [7.670161, 4.312936, 17.80761], [9.255889, 2.187067, 18.481661], [7.682234, 0.092899, 19.180842], [9.251024, -2.009898, 19.903516], [7.675321, 5.964311, 0.356041], [9.255354, 3.861575, 1.062329], [7.681827, 1.772372, 1.775587], [9.23753, -0.36856, 2.444481], [7.650271, 4.543974, 3.188919], [9.279582, 2.499641, 3.91324], [7.686265, 0.348395, 4.480621], [7.526957, -1.209844, 14.999845], [7.803317, 3.273253, 13.791549], [6.244224, 1.026597, 13.590374], [8.010067, -1.118055, 12.575791], [6.331381, 3.771682, 11.782233], [7.897309, 1.640173, 11.237297], [6.359105, -0.416565, 10.552278], [7.929295, 4.443115, 9.726683], [6.325752, 2.378495, 9.045882], [7.905931, 0.254123, 8.485943], [6.433986, 5.14414, 7.689533], [7.821241, 2.981452, 6.674484], [6.204241, 0.751699, 6.472084], [9.100971, 5.162955, 5.255409]]}, "relaxed_by_dft_angstrom": {"symbols": ["Mo", "Mo", "Mo", "Mo", "Mo", "Mo", "Mo", "Mo", "Mo", "Mo", "Mo", "Mo", "Cd", "Mo", "Mo", "Mo", "Mo", "Mo", "Mo", "Mo", "Mo", "Mo", "Mo", "Mo", "Mo", "Mo", "Mo", "Mo", "Mo", "Mo", "Mo", "Mo", "Mo", "Mo", "Mo", "Mo", "Mo", "Mo", "Mo", "Mo", "Mo", "Mo", "Mo", "Mo", "Mo", "Mo", "Mo", "Mo", "Mo", "Mo", "Mo", "Mo", "Mo", "Mo", "Mo", "Mo", "Mo", "Mo", "Mo", "Mo", "Mo", "Mo", "Mo", "Mo", "Mo", "Mo", "Mo", "Mo", "Mo", "Mo", "Mo", "Mo", "Mo", "Mo", "Mo", "Mo", "Mo", "Mo", "Mo", "Mo", "Mo", "Mo", "Mo", "Mo"], "cell": [[9.4533, 0.0, 0.0], [0.0, 7.046074, 0.0], [0.0, -3.053299, 20.233088]], "positions": [[2.953623, 3.595706, 15.810228], [1.391617, 1.438994, 16.304348], [2.904747, -0.59486, 17.065413], [1.35943, 4.311967, 17.817118], [2.940971, 2.177797, 18.492675], [1.367246, 0.087575, 19.177441], [2.934989, -2.011951, 19.891668], [1.361285, 5.957237, 0.347762], [2.940111, 3.841948, 1.089475], [1.348467, 1.74631, 1.768919], [2.939999, -0.346814, 2.436305], [1.321663, 4.565671, 3.145558], [2.960435, 2.535756, 4.205516], [1.366029, 0.25655, 4.480364], [1.210449, -1.220106, 15.002843], [1.509538, 3.267868, 13.792671], [9.396541, 1.03173, 13.598543], [1.720566, -1.10336, 12.588061], [9.494048, 3.785414, 11.782411], [1.612177, 1.651849, 11.24008], [9.521439, -0.397268, 10.559035], [1.647253, 4.467424, 9.753979], [9.487617, 2.397082, 9.041493], [1.618549, 0.261904, 8.503947], [0.130789, 5.184289, 7.725809], [1.538226, 3.086803, 6.852811], [9.386069, 0.794956, 6.45942], [2.834515, 5.221534, 5.200546], [6.106744, 3.598552, 15.809872], [4.544038, 1.437387, 16.304823], [6.054328, -0.600527, 17.078584], [4.503955, 4.31299, 17.815061], [6.093857, 2.18047, 18.483218], [4.518651, 0.086693, 19.176725], [6.086048, -2.017732, 19.898906], [4.513762, 5.959573, 0.342709], [6.099376, 3.85256, 1.061916], [4.533888, 1.748872, 1.770271], [6.097733, -0.372886, 2.444574], [4.512809, 4.573953, 3.126727], [6.100652, 2.478143, 3.924653], [4.561048, 0.254706, 4.482885], [4.36476, -1.221584, 14.997458], [4.668974, 3.264688, 13.791241], [3.096188, 1.026957, 13.612482], [4.876846, -1.108633, 12.577723], [3.19414, 3.786391, 11.795558], [4.765969, 1.647932, 11.235561], [3.220437, -0.408144, 10.55966], [4.793327, 4.454651, 9.731765], [3.186001, 2.388474, 9.067035], [4.759703, 0.247102, 8.493431], [3.269934, 5.156542, 7.703284], [4.716105, 3.041154, 6.807996], [3.067148, 0.768586, 6.487107], [5.96834, 5.130969, 5.227411], [9.254411, 3.596442, 15.811209], [7.696151, 1.43159, 16.297897], [9.208077, -0.601758, 17.07803], [7.658127, 4.30761, 17.811741], [9.243839, 2.180467, 18.485174], [7.669305, 0.089963, 19.177968], [9.237395, -2.017709, 19.902097], [7.664006, 5.953, 0.36052], [9.23812, 3.852515, 1.066139], [7.667006, 1.757183, 1.767787], [9.228058, -0.374785, 2.445592], [7.646837, 4.522577, 3.196764], [9.271576, 2.492854, 3.929376], [7.686725, 0.31723, 4.477086], [7.515758, -1.207909, 14.998947], [7.811909, 3.280596, 13.79338], [6.24794, 1.029634, 13.581231], [8.020035, -1.104977, 12.578848], [6.345324, 3.784283, 11.778714], [7.912315, 1.65391, 11.237109], [6.371092, -0.403524, 10.546388], [7.946382, 4.458024, 9.720692], [6.341073, 2.388178, 9.03661], [7.916493, 0.272573, 8.482872], [6.449214, 5.153438, 7.677992], [7.843902, 2.995681, 6.642109], [6.216403, 0.756527, 6.471518], [9.100593, 5.150987, 5.260927]]}}], "run_times": ["r²SCAN equation of state in the DFT code (1 atoms): 13 s on 16 vCPUs (Intel Xeon).", "vibrations with the learned potential PET-OMat (128 atoms): 84 s on 16 vCPUs (AMD EPYC).", "search for sites, and vibrations, with the learned potential PET-OMat, 4 runs (84 to 128 atoms): 100 to 290 s each on 16 vCPUs (AMD EPYC, Intel Xeon).", "r²SCAN relaxation, 10 runs (84 to 128 atoms): 46 to 2,158 s each on 16 vCPUs (AMD EPYC, Intel Xeon).", "search for the boundary's structure with the learned potential PET-OMat, 3 runs (84 to 108 atoms): 34 to 50 s each on 16 vCPUs (AMD EPYC).", "r²SCAN relaxation, 4 runs (96 atoms): 144 to 626 s each on 60 vCPUs (AMD EPYC)."]}